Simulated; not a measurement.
{"series": "N atoms in place of O in amorphous In–Ga–Zn oxide (In:Ga:Zn = 4:1:1)", "what_changes": "the site, named by the metals about the O that was taken out", "about": "These values are gathered from the members' own records, and the series may have further members that aren't given here. A pair of members is compared in the methods that have both. The methods disagree on it if two put it in opposite orders, each by more than any stated margin, and it's otherwise too close to tell if one is within that margin. Signs are counted likewise. A percentage is null where the mean size is within the margin. Agreement between methods doesn't show that they're right.", "quantities": [{"quantity": "the level (+1/−1) from the conduction edge, in eV", "methods_and_checks": ["Plane-wave PAW DFT in our DFT code, in periodic amorphous cells of about 72 metal atoms that a learned potential quenched and r²SCAN relaxed. r²SCAN found the structures, and the hybrids are single points there. DD-PBE0 has 1/ε∞ of exact exchange, and HISS is a double range-separated hybrid. Each site is an O that was chosen at random, apart from its cell's others. \"HSE06, relaxed\" is no single point, but has each structure converged again in HSE06. At each charge DFT relaxed starting structures about the site. Where a first round of those gave a form of the wanted sort, with an even number of electrons, a learned potential proposed more. The lowest form of that sort was taken, which needn't be the lowest in the cell. Where hops were searched, it then settled, step by step, into any lower minimum that it reaches with its charge kept, either over less than 0.2 eV or, if that minimum is no hop away, by a way no higher than its lowest hop. The film wasn't annealed about it. At −1 it's the ion N³⁻ at the chosen O's site, or within 2.5 Å of it. At 0 that N has one hole, and at +1 it's bonded to a neighbouring O, wherever the two then lie. A lone N with two holes, or one that is bonded to several O, wasn't searched. A single hole counts as trapped if two atoms have at least 0.45 of its spin in r²SCAN, by Hirshfeld's moments. r²SCAN tends to spread a hole, and to distort the film too little about it. It may find none where a hybrid would, and the hybrids' single points may bind one too weakly. That, or a missed form, would make the correlation energy U too low. A formation energy has the Fermi level at the same method's conduction edge, counts N from ½N₂ and O from ½O₂ at rest, and has Kumagai and Oba's correction for a charge's images. A level (q/q′) is the Fermi level at which those charges' lowest forms tie. Unless they say otherwise, levels are counted from the same method's conduction edge in the perfect cell, with its atoms at rest, so a positive one is in the band. The valence edge is that cell's highest filled level, and a level under it means that the holes would rather be in the band. Two charges' forms may lie at different places, and what is calculated from both then includes the energy of that move. A site that has no such form, as one that traps nothing, has no value. At 30 sites of ten such defects in three compositions, r²SCAN's search was repeated with up to twice the starts and other random shakes. Of their 55 forms, 51 kept their energy within 0.05 eV. The other four differed by 0.3 to 0.5 eV (20 to 35% of r²SCAN's mean gap), two each way, so a search can miss a lower form. In cells four times as large, relaxed again in r²SCAN at the lower cutoff and with no new search, 55 formation energies moved by 0.13 eV, and 39 levels by 0.12 (root mean squares; both about 9% of that gap). Those of charged added O, of two holes and of two trapped electrons moved by up to 0.5. At the same structures, 16 r²SCAN levels differed in VASP by 0.04 eV, and 47 formation energies by 0.08 (root mean squares; 3 and 6% of that gap). From each method's conduction edge, 27 two-electron levels of added O, and of N, F or Cl in an O's place, lay on average 0.60 eV higher in r²SCAN than in the RPA with G₀W₀'s edge, and 0.42 higher in HSE06 (20 and 14% of G₀W₀'s gap). DD-PBE0's and HISS's differed from the RPA's by 2 and 4% of it (root mean squares). No energy or level of this defect in an amorphous film was compared with a measurement, so those and their trends with composition are unchecked. In crystals, the enthalpies of making Zn₃N₂, GaN and InN from their metals' oxides and N₂, with O₂ given off, were compared with measured ones, at 298 K and with r²SCAN's harmonic modes. HSE06's were 8% too low (0.39 eV for each N; a root mean square), which misses our bar of 0.2 eV, DD-PBE0's 8%, r²SCAN's 6% and HISS's 3%. HSE06's changes between metals were off by 22% of the measured changes, within our bar of 50%. In crystalline ZnO, the (0/−1) level's depth under the conduction edge was compared with a measured optical threshold. HSE06's was 45% too shallow (0.95 eV), which misses our bar of 0.3 eV, r²SCAN's 72%, DD-PBE0's 30% and HISS's 27%, though a threshold can overstate a level's depth. There HSE06 puts most of the neutral form's hole on N, as is observed. The level's change between oxides is unchecked. HSE06's gap of amorphous InGaZnO₄ is 21% under measured ones, and DD-PBE0's and HISS's are 8 to 9% over."], "members": [{"member": "cell 1, site 140 (InGa2)", "r²SCAN": -0.55, "HSE06": -0.66, "DD-PBE0": -0.99, "HISS": -1.04}, {"member": "cell 1, site 98 (In4)", "r²SCAN": -0.37, "HSE06": -0.63, "DD-PBE0": -0.96, "HISS": -1.15, "HSE06, relaxed": -0.66}, {"member": "cell 2, site 136 (In4)", "r²SCAN": -0.15, "HSE06": -0.35, "DD-PBE0": -0.69, "HISS": -0.84, "HSE06, relaxed": -0.39}, {"member": "cell 2, site 171 (In3Ga)", "r²SCAN": -0.37, "HSE06": -0.46, "DD-PBE0": -0.79, "HISS": -0.78, "HSE06, relaxed": -0.5}, {"member": "cell 3, site 166 (In2GaZn)", "note": "Its charges' forms lie 2.2 Å apart.", "r²SCAN": -0.06, "HSE06": -0.21, "DD-PBE0": -0.54, "HISS": -0.58, "HSE06, relaxed": -0.24}, {"member": "cell 3, site 84 (In3Ga)", "r²SCAN": -0.49, "HSE06": -0.62, "DD-PBE0": -0.95, "HISS": -0.95, "HSE06, relaxed": -0.65}, {"member": "cell 4, site 133 (In3)", "note": "Its defect led to a lower form of the cell.", "r²SCAN": -0.04, "HSE06": -0.16, "DD-PBE0": -0.49, "HISS": -0.54, "HSE06, relaxed": -0.21}, {"member": "cell 4, site 168 (In2GaZn)", "r²SCAN": -0.44, "HSE06": -0.54, "DD-PBE0": -0.86, "HISS": -0.9, "HSE06, relaxed": -0.55}, {"member": "cell 5, site 103 (In3)", "r²SCAN": -0.86, "HSE06": -0.89, "DD-PBE0": -1.22, "HISS": -1.19, "HSE06, relaxed": -0.93}, {"member": "cell 5, site 151 (In2Ga)", "r²SCAN": -0.43, "HSE06": -0.57, "DD-PBE0": -0.91, "HISS": -0.99, "HSE06, relaxed": -0.61}, {"member": "cell 6, site 170 (In3)", "note": "Its charges' forms lie 2.7 Å apart.", "r²SCAN": 0.01, "HSE06": -0.05, "DD-PBE0": -0.38, "HISS": -0.35, "HSE06, relaxed": -0.12}, {"member": "cell 6, site 86 (In3Zn)", "r²SCAN": -0.52, "HSE06": -0.67, "DD-PBE0": -1.0, "HISS": -1.09, "HSE06, relaxed": -0.72}, {"member": "cell 7, site 106 (In3)", "note": "One of its forms is shallow in r²SCAN.", "r²SCAN": 0.04, "HSE06": -0.09, "DD-PBE0": -0.41, "HISS": -0.45}, {"member": "cell 7, site 169 (In4)", "note": "Its defect led to a lower form of the cell.", "r²SCAN": -0.48, "HSE06": -0.59, "DD-PBE0": -0.92, "HISS": -0.98, "HSE06, relaxed": -0.63}], "agreement": {"margin": 0.05, "all methods": {"on_each_member's_sign": {"agree": 11, "disagree": 0, "too_close_to_tell": 3}, "on_each_pair's_order": {"agree": 67, "disagree": 7, "too_close_to_tell": 17}}, "HSE06 against r²SCAN": {"on_each_member's_sign": {"agree": 11, "disagree": 0, "too_close_to_tell": 3}, "on_each_pair's_order": {"agree": 71, "disagree": 2, "too_close_to_tell": 18}, "mean_difference": -0.127, "mean_absolute_difference_as_percent_of_the_mean_size": 37.0, "mean_absolute_difference_in_changes_between_members_as_percent_of_their_mean_size": 20.8}, "DD-PBE0 against r²SCAN": {"on_each_member's_sign": {"agree": 11, "disagree": 0, "too_close_to_tell": 3}, "on_each_pair's_order": {"agree": 71, "disagree": 1, "too_close_to_tell": 19}, "mean_difference": -0.457, "mean_absolute_difference_as_percent_of_the_mean_size": 133.1, "mean_absolute_difference_in_changes_between_members_as_percent_of_their_mean_size": 21.6}, "HISS against r²SCAN": {"on_each_member's_sign": {"agree": 11, "disagree": 0, "too_close_to_tell": 3}, "on_each_pair's_order": {"agree": 69, "disagree": 7, "too_close_to_tell": 15}, "mean_difference": -0.509, "mean_absolute_difference_as_percent_of_the_mean_size": 148.0, "mean_absolute_difference_in_changes_between_members_as_percent_of_their_mean_size": 44.1}, "HSE06, relaxed against r²SCAN": {"on_each_member's_sign": {"agree": 10, "disagree": 0, "too_close_to_tell": 2}, "on_each_pair's_order": {"agree": 50, "disagree": 1, "too_close_to_tell": 15}, "mean_difference": -0.168, "mean_absolute_difference_as_percent_of_the_mean_size": 47.6, "mean_absolute_difference_in_changes_between_members_as_percent_of_their_mean_size": 23.5}}}, {"quantity": "the level (+1/0) from the conduction edge, in eV", "methods_and_checks": ["Plane-wave PAW DFT in our DFT code, in periodic amorphous cells of about 72 metal atoms that a learned potential quenched and r²SCAN relaxed. r²SCAN found the structures, and the hybrids are single points there. DD-PBE0 has 1/ε∞ of exact exchange, and HISS is a double range-separated hybrid. Each site is an O that was chosen at random, apart from its cell's others. \"HSE06, relaxed\" is no single point, but has each structure converged again in HSE06. At each charge DFT relaxed starting structures about the site. Where a first round of those gave a form of the wanted sort, with an even number of electrons, a learned potential proposed more. The lowest form of that sort was taken, which needn't be the lowest in the cell. Where hops were searched, it then settled, step by step, into any lower minimum that it reaches with its charge kept, either over less than 0.2 eV or, if that minimum is no hop away, by a way no higher than its lowest hop. The film wasn't annealed about it. At −1 it's the ion N³⁻ at the chosen O's site, or within 2.5 Å of it. At 0 that N has one hole, and at +1 it's bonded to a neighbouring O, wherever the two then lie. A lone N with two holes, or one that is bonded to several O, wasn't searched. A single hole counts as trapped if two atoms have at least 0.45 of its spin in r²SCAN, by Hirshfeld's moments. r²SCAN tends to spread a hole, and to distort the film too little about it. It may find none where a hybrid would, and the hybrids' single points may bind one too weakly. That, or a missed form, would make the correlation energy U too low. A formation energy has the Fermi level at the same method's conduction edge, counts N from ½N₂ and O from ½O₂ at rest, and has Kumagai and Oba's correction for a charge's images. A level (q/q′) is the Fermi level at which those charges' lowest forms tie. Unless they say otherwise, levels are counted from the same method's conduction edge in the perfect cell, with its atoms at rest, so a positive one is in the band. The valence edge is that cell's highest filled level, and a level under it means that the holes would rather be in the band. Two charges' forms may lie at different places, and what is calculated from both then includes the energy of that move. A site that has no such form, as one that traps nothing, has no value. At 30 sites of ten such defects in three compositions, r²SCAN's search was repeated with up to twice the starts and other random shakes. Of their 55 forms, 51 kept their energy within 0.05 eV. The other four differed by 0.3 to 0.5 eV (20 to 35% of r²SCAN's mean gap), two each way, so a search can miss a lower form. In cells four times as large, relaxed again in r²SCAN at the lower cutoff and with no new search, 55 formation energies moved by 0.13 eV, and 39 levels by 0.12 (root mean squares; both about 9% of that gap). Those of charged added O, of two holes and of two trapped electrons moved by up to 0.5. At the same structures, 16 r²SCAN levels differed in VASP by 0.04 eV, and 47 formation energies by 0.08 (root mean squares; 3 and 6% of that gap). From each method's conduction edge, 27 two-electron levels of added O, and of N, F or Cl in an O's place, lay on average 0.60 eV higher in r²SCAN than in the RPA with G₀W₀'s edge, and 0.42 higher in HSE06 (20 and 14% of G₀W₀'s gap). DD-PBE0's and HISS's differed from the RPA's by 2 and 4% of it (root mean squares). No energy or level of this defect in an amorphous film was compared with a measurement, so those and their trends with composition are unchecked. In crystals, the enthalpies of making Zn₃N₂, GaN and InN from their metals' oxides and N₂, with O₂ given off, were compared with measured ones, at 298 K and with r²SCAN's harmonic modes. HSE06's were 8% too low (0.39 eV for each N; a root mean square), which misses our bar of 0.2 eV, DD-PBE0's 8%, r²SCAN's 6% and HISS's 3%. HSE06's changes between metals were off by 22% of the measured changes, within our bar of 50%. In crystalline ZnO, the (0/−1) level's depth under the conduction edge was compared with a measured optical threshold. HSE06's was 45% too shallow (0.95 eV), which misses our bar of 0.3 eV, r²SCAN's 72%, DD-PBE0's 30% and HISS's 27%, though a threshold can overstate a level's depth. There HSE06 puts most of the neutral form's hole on N, as is observed. The level's change between oxides is unchecked. HSE06's gap of amorphous InGaZnO₄ is 21% under measured ones, and DD-PBE0's and HISS's are 8 to 9% over."], "members": [{"member": "cell 1, site 140 (InGa2)", "r²SCAN": -0.96, "HSE06": -1.06, "DD-PBE0": -1.4, "HISS": -1.7}, {"member": "cell 1, site 98 (In4)", "r²SCAN": -0.25, "HSE06": -0.3, "DD-PBE0": -0.63, "HISS": -0.87}, {"member": "cell 2, site 136 (In4)", "r²SCAN": -0.38, "HSE06": -0.52, "DD-PBE0": -0.87, "HISS": -1.23, "HSE06, relaxed": -0.55}, {"member": "cell 2, site 171 (In3Ga)", "r²SCAN": -0.62, "HSE06": -0.55, "DD-PBE0": -0.89, "HISS": -0.95, "HSE06, relaxed": -0.58}, {"member": "cell 3, site 166 (In2GaZn)", "r²SCAN": 0.09, "HSE06": 0.11, "DD-PBE0": -0.23, "HISS": -0.32, "HSE06, relaxed": 0.08}, {"member": "cell 3, site 84 (In3Ga)", "r²SCAN": -0.51, "HSE06": -0.55, "DD-PBE0": -0.88, "HISS": -1.05, "HSE06, relaxed": -0.56}, {"member": "cell 4, site 133 (In3)", "note": "Its defect led to a lower form of the cell.", "r²SCAN": -0.12, "HSE06": -0.23, "DD-PBE0": -0.58, "HISS": -0.88, "HSE06, relaxed": -0.26}, {"member": "cell 4, site 168 (In2GaZn)", "r²SCAN": -0.24, "HSE06": -0.07, "DD-PBE0": -0.4, "HISS": -0.42, "HSE06, relaxed": -0.08}, {"member": "cell 5, site 103 (In3)", "r²SCAN": -1.21, "HSE06": -1.12, "DD-PBE0": -1.47, "HISS": -1.59, "HSE06, relaxed": -1.14}, {"member": "cell 5, site 151 (In2Ga)", "r²SCAN": -0.75, "HSE06": -0.81, "DD-PBE0": -1.16, "HISS": -1.41, "HSE06, relaxed": -0.85}, {"member": "cell 6, site 170 (In3)", "note": "Its charges' forms lie 2.4 Å apart.", "r²SCAN": 0.1, "HSE06": 0.21, "DD-PBE0": -0.12, "HISS": -0.16, "HSE06, relaxed": 0.14}, {"member": "cell 6, site 86 (In3Zn)", "r²SCAN": -0.8, "HSE06": -0.75, "DD-PBE0": -1.1, "HISS": -1.26, "HSE06, relaxed": -0.8}, {"member": "cell 7, site 106 (In3)", "r²SCAN": -0.51, "HSE06": -0.64, "DD-PBE0": -0.99, "HISS": -1.3}, {"member": "cell 7, site 169 (In4)", "note": "Its defect led to a lower form of the cell.", "r²SCAN": -0.66, "HSE06": -0.6, "DD-PBE0": -0.93, "HISS": -1.08, "HSE06, relaxed": -0.63}], "agreement": {"margin": 0.05, "all methods": {"on_each_member's_sign": {"agree": 12, "disagree": 2}, "on_each_pair's_order": {"agree": 74, "disagree": 8, "too_close_to_tell": 9}}, "HSE06 against r²SCAN": {"on_each_member's_sign": {"agree": 14, "disagree": 0}, "on_each_pair's_order": {"agree": 79, "disagree": 2, "too_close_to_tell": 10}, "mean_difference": -0.00429, "mean_absolute_difference_as_percent_of_the_mean_size": 16.7, "mean_absolute_difference_in_changes_between_members_as_percent_of_their_mean_size": 25.9}, "DD-PBE0 against r²SCAN": {"on_each_member's_sign": {"agree": 12, "disagree": 2}, "on_each_pair's_order": {"agree": 78, "disagree": 3, "too_close_to_tell": 10}, "mean_difference": -0.345, "mean_absolute_difference_as_percent_of_the_mean_size": 67.1, "mean_absolute_difference_in_changes_between_members_as_percent_of_their_mean_size": 27.1}, "HISS against r²SCAN": {"on_each_member's_sign": {"agree": 12, "disagree": 2}, "on_each_pair's_order": {"agree": 74, "disagree": 8, "too_close_to_tell": 9}, "mean_difference": -0.529, "mean_absolute_difference_as_percent_of_the_mean_size": 102.8, "mean_absolute_difference_in_changes_between_members_as_percent_of_their_mean_size": 55.7}, "HSE06, relaxed against r²SCAN": {"on_each_member's_sign": {"agree": 11, "disagree": 0}, "on_each_pair's_order": {"agree": 48, "disagree": 1, "too_close_to_tell": 6}, "mean_difference": -0.0118, "mean_absolute_difference_as_percent_of_the_mean_size": 14.8, "mean_absolute_difference_in_changes_between_members_as_percent_of_their_mean_size": 23.9}}}, {"quantity": "the level (0/−1) from the conduction edge, in eV", "methods_and_checks": ["Plane-wave PAW DFT in our DFT code, in periodic amorphous cells of about 72 metal atoms that a learned potential quenched and r²SCAN relaxed. r²SCAN found the structures, and the hybrids are single points there. DD-PBE0 has 1/ε∞ of exact exchange, and HISS is a double range-separated hybrid. Each site is an O that was chosen at random, apart from its cell's others. \"HSE06, relaxed\" is no single point, but has each structure converged again in HSE06. At each charge DFT relaxed starting structures about the site. Where a first round of those gave a form of the wanted sort, with an even number of electrons, a learned potential proposed more. The lowest form of that sort was taken, which needn't be the lowest in the cell. Where hops were searched, it then settled, step by step, into any lower minimum that it reaches with its charge kept, either over less than 0.2 eV or, if that minimum is no hop away, by a way no higher than its lowest hop. The film wasn't annealed about it. At −1 it's the ion N³⁻ at the chosen O's site, or within 2.5 Å of it. At 0 that N has one hole, and at +1 it's bonded to a neighbouring O, wherever the two then lie. A lone N with two holes, or one that is bonded to several O, wasn't searched. A single hole counts as trapped if two atoms have at least 0.45 of its spin in r²SCAN, by Hirshfeld's moments. r²SCAN tends to spread a hole, and to distort the film too little about it. It may find none where a hybrid would, and the hybrids' single points may bind one too weakly. That, or a missed form, would make the correlation energy U too low. A formation energy has the Fermi level at the same method's conduction edge, counts N from ½N₂ and O from ½O₂ at rest, and has Kumagai and Oba's correction for a charge's images. A level (q/q′) is the Fermi level at which those charges' lowest forms tie. Unless they say otherwise, levels are counted from the same method's conduction edge in the perfect cell, with its atoms at rest, so a positive one is in the band. The valence edge is that cell's highest filled level, and a level under it means that the holes would rather be in the band. Two charges' forms may lie at different places, and what is calculated from both then includes the energy of that move. A site that has no such form, as one that traps nothing, has no value. At 30 sites of ten such defects in three compositions, r²SCAN's search was repeated with up to twice the starts and other random shakes. Of their 55 forms, 51 kept their energy within 0.05 eV. The other four differed by 0.3 to 0.5 eV (20 to 35% of r²SCAN's mean gap), two each way, so a search can miss a lower form. In cells four times as large, relaxed again in r²SCAN at the lower cutoff and with no new search, 55 formation energies moved by 0.13 eV, and 39 levels by 0.12 (root mean squares; both about 9% of that gap). Those of charged added O, of two holes and of two trapped electrons moved by up to 0.5. At the same structures, 16 r²SCAN levels differed in VASP by 0.04 eV, and 47 formation energies by 0.08 (root mean squares; 3 and 6% of that gap). From each method's conduction edge, 27 two-electron levels of added O, and of N, F or Cl in an O's place, lay on average 0.60 eV higher in r²SCAN than in the RPA with G₀W₀'s edge, and 0.42 higher in HSE06 (20 and 14% of G₀W₀'s gap). DD-PBE0's and HISS's differed from the RPA's by 2 and 4% of it (root mean squares). No energy or level of this defect in an amorphous film was compared with a measurement, so those and their trends with composition are unchecked. In crystals, the enthalpies of making Zn₃N₂, GaN and InN from their metals' oxides and N₂, with O₂ given off, were compared with measured ones, at 298 K and with r²SCAN's harmonic modes. HSE06's were 8% too low (0.39 eV for each N; a root mean square), which misses our bar of 0.2 eV, DD-PBE0's 8%, r²SCAN's 6% and HISS's 3%. HSE06's changes between metals were off by 22% of the measured changes, within our bar of 50%. In crystalline ZnO, the (0/−1) level's depth under the conduction edge was compared with a measured optical threshold. HSE06's was 45% too shallow (0.95 eV), which misses our bar of 0.3 eV, r²SCAN's 72%, DD-PBE0's 30% and HISS's 27%, though a threshold can overstate a level's depth. There HSE06 puts most of the neutral form's hole on N, as is observed. The level's change between oxides is unchecked. HSE06's gap of amorphous InGaZnO₄ is 21% under measured ones, and DD-PBE0's and HISS's are 8 to 9% over."], "members": [{"member": "cell 1, site 140 (InGa2)", "r²SCAN": -0.14, "HSE06": -0.27, "DD-PBE0": -0.58, "HISS": -0.38}, {"member": "cell 1, site 98 (In4)", "r²SCAN": -0.5, "HSE06": -0.96, "DD-PBE0": -1.29, "HISS": -1.43}, {"member": "cell 2, site 136 (In4)", "r²SCAN": 0.09, "HSE06": -0.19, "DD-PBE0": -0.5, "HISS": -0.44, "HSE06, relaxed": -0.23}, {"member": "cell 2, site 171 (In3Ga)", "r²SCAN": -0.11, "HSE06": -0.37, "DD-PBE0": -0.69, "HISS": -0.61, "HSE06, relaxed": -0.42}, {"member": "cell 3, site 166 (In2GaZn)", "r²SCAN": -0.22, "HSE06": -0.53, "DD-PBE0": -0.85, "HISS": -0.84, "HSE06, relaxed": -0.57}, {"member": "cell 3, site 84 (In3Ga)", "r²SCAN": -0.48, "HSE06": -0.7, "DD-PBE0": -1.01, "HISS": -0.86, "HSE06, relaxed": -0.74}, {"member": "cell 4, site 133 (In3)", "note": "Its defect led to a lower form of the cell.", "r²SCAN": 0.04, "HSE06": -0.1, "DD-PBE0": -0.4, "HISS": -0.2, "HSE06, relaxed": -0.15}, {"member": "cell 4, site 168 (In2GaZn)", "r²SCAN": -0.65, "HSE06": -1.0, "DD-PBE0": -1.33, "HISS": -1.37, "HSE06, relaxed": -1.03}, {"member": "cell 5, site 103 (In3)", "r²SCAN": -0.5, "HSE06": -0.66, "DD-PBE0": -0.97, "HISS": -0.8, "HSE06, relaxed": -0.72}, {"member": "cell 5, site 151 (In2Ga)", "r²SCAN": -0.1, "HSE06": -0.34, "DD-PBE0": -0.65, "HISS": -0.57, "HSE06, relaxed": -0.37}, {"member": "cell 6, site 170 (In3)", "r²SCAN": -0.08, "HSE06": -0.32, "DD-PBE0": -0.64, "HISS": -0.54, "HSE06, relaxed": -0.37}, {"member": "cell 6, site 86 (In3Zn)", "r²SCAN": -0.24, "HSE06": -0.59, "DD-PBE0": -0.91, "HISS": -0.93, "HSE06, relaxed": -0.64}, {"member": "cell 7, site 106 (In3)", "note": "One of its forms is shallow in r²SCAN.", "r²SCAN": 0.6, "HSE06": 0.47, "DD-PBE0": 0.17, "HISS": 0.39, "HSE06, relaxed": 0.43}, {"member": "cell 7, site 169 (In4)", "note": "Its defect led to a lower form of the cell.", "r²SCAN": -0.29, "HSE06": -0.59, "DD-PBE0": -0.91, "HISS": -0.88, "HSE06, relaxed": -0.63}], "agreement": {"margin": 0.05, "all methods": {"on_each_member's_sign": {"agree": 12, "disagree": 1, "too_close_to_tell": 1}, "on_each_pair's_order": {"agree": 70, "disagree": 6, "too_close_to_tell": 15}}, "HSE06 against r²SCAN": {"on_each_member's_sign": {"agree": 12, "disagree": 1, "too_close_to_tell": 1}, "on_each_pair's_order": {"agree": 78, "disagree": 0, "too_close_to_tell": 13}, "mean_difference": -0.255, "mean_absolute_difference_as_percent_of_the_mean_size": 88.4, "mean_absolute_difference_in_changes_between_members_as_percent_of_their_mean_size": 32.0}, "DD-PBE0 against r²SCAN": {"on_each_member's_sign": {"agree": 12, "disagree": 1, "too_close_to_tell": 1}, "on_each_pair's_order": {"agree": 78, "disagree": 1, "too_close_to_tell": 12}, "mean_difference": -0.57, "mean_absolute_difference_as_percent_of_the_mean_size": 197.5, "mean_absolute_difference_in_changes_between_members_as_percent_of_their_mean_size": 34.9}, "HISS against r²SCAN": {"on_each_member's_sign": {"agree": 12, "disagree": 1, "too_close_to_tell": 1}, "on_each_pair's_order": {"agree": 70, "disagree": 6, "too_close_to_tell": 15}, "mean_difference": -0.491, "mean_absolute_difference_as_percent_of_the_mean_size": 170.3, "mean_absolute_difference_in_changes_between_members_as_percent_of_their_mean_size": 69.8}, "HSE06, relaxed against r²SCAN": {"on_each_member's_sign": {"agree": 10, "disagree": 1, "too_close_to_tell": 1}, "on_each_pair's_order": {"agree": 59, "disagree": 0, "too_close_to_tell": 7}, "mean_difference": -0.292, "mean_absolute_difference_as_percent_of_the_mean_size": 102.9, "mean_absolute_difference_in_changes_between_members_as_percent_of_their_mean_size": 23.6}}}, {"quantity": "the level (+1/−1) over the valence edge, in eV", "methods_and_checks": ["Plane-wave PAW DFT in our DFT code, in periodic amorphous cells of about 72 metal atoms that a learned potential quenched and r²SCAN relaxed. r²SCAN found the structures, and the hybrids are single points there. DD-PBE0 has 1/ε∞ of exact exchange, and HISS is a double range-separated hybrid. Each site is an O that was chosen at random, apart from its cell's others. \"HSE06, relaxed\" is no single point, but has each structure converged again in HSE06. At each charge DFT relaxed starting structures about the site. Where a first round of those gave a form of the wanted sort, with an even number of electrons, a learned potential proposed more. The lowest form of that sort was taken, which needn't be the lowest in the cell. Where hops were searched, it then settled, step by step, into any lower minimum that it reaches with its charge kept, either over less than 0.2 eV or, if that minimum is no hop away, by a way no higher than its lowest hop. The film wasn't annealed about it. At −1 it's the ion N³⁻ at the chosen O's site, or within 2.5 Å of it. At 0 that N has one hole, and at +1 it's bonded to a neighbouring O, wherever the two then lie. A lone N with two holes, or one that is bonded to several O, wasn't searched. A single hole counts as trapped if two atoms have at least 0.45 of its spin in r²SCAN, by Hirshfeld's moments. r²SCAN tends to spread a hole, and to distort the film too little about it. It may find none where a hybrid would, and the hybrids' single points may bind one too weakly. That, or a missed form, would make the correlation energy U too low. A formation energy has the Fermi level at the same method's conduction edge, counts N from ½N₂ and O from ½O₂ at rest, and has Kumagai and Oba's correction for a charge's images. A level (q/q′) is the Fermi level at which those charges' lowest forms tie. Unless they say otherwise, levels are counted from the same method's conduction edge in the perfect cell, with its atoms at rest, so a positive one is in the band. The valence edge is that cell's highest filled level, and a level under it means that the holes would rather be in the band. Two charges' forms may lie at different places, and what is calculated from both then includes the energy of that move. A site that has no such form, as one that traps nothing, has no value. At 30 sites of ten such defects in three compositions, r²SCAN's search was repeated with up to twice the starts and other random shakes. Of their 55 forms, 51 kept their energy within 0.05 eV. The other four differed by 0.3 to 0.5 eV (20 to 35% of r²SCAN's mean gap), two each way, so a search can miss a lower form. In cells four times as large, relaxed again in r²SCAN at the lower cutoff and with no new search, 55 formation energies moved by 0.13 eV, and 39 levels by 0.12 (root mean squares; both about 9% of that gap). Those of charged added O, of two holes and of two trapped electrons moved by up to 0.5. At the same structures, 16 r²SCAN levels differed in VASP by 0.04 eV, and 47 formation energies by 0.08 (root mean squares; 3 and 6% of that gap). From each method's conduction edge, 27 two-electron levels of added O, and of N, F or Cl in an O's place, lay on average 0.60 eV higher in r²SCAN than in the RPA with G₀W₀'s edge, and 0.42 higher in HSE06 (20 and 14% of G₀W₀'s gap). DD-PBE0's and HISS's differed from the RPA's by 2 and 4% of it (root mean squares). No energy or level of this defect in an amorphous film was compared with a measurement, so those and their trends with composition are unchecked. In crystals, the enthalpies of making Zn₃N₂, GaN and InN from their metals' oxides and N₂, with O₂ given off, were compared with measured ones, at 298 K and with r²SCAN's harmonic modes. HSE06's were 8% too low (0.39 eV for each N; a root mean square), which misses our bar of 0.2 eV, DD-PBE0's 8%, r²SCAN's 6% and HISS's 3%. HSE06's changes between metals were off by 22% of the measured changes, within our bar of 50%. In crystalline ZnO, the (0/−1) level's depth under the conduction edge was compared with a measured optical threshold. HSE06's was 45% too shallow (0.95 eV), which misses our bar of 0.3 eV, r²SCAN's 72%, DD-PBE0's 30% and HISS's 27%, though a threshold can overstate a level's depth. There HSE06 puts most of the neutral form's hole on N, as is observed. The level's change between oxides is unchecked. HSE06's gap of amorphous InGaZnO₄ is 21% under measured ones, and DD-PBE0's and HISS's are 8 to 9% over."], "members": [{"member": "cell 1, site 140 (InGa2)", "r²SCAN": 0.52, "HSE06": 1.44, "DD-PBE0": 1.87, "HISS": 1.94}, {"member": "cell 1, site 98 (In4)", "r²SCAN": 0.7, "HSE06": 1.48, "DD-PBE0": 1.9, "HISS": 1.83, "HSE06, relaxed": 1.53}, {"member": "cell 2, site 136 (In4)", "r²SCAN": 1.01, "HSE06": 1.85, "DD-PBE0": 2.27, "HISS": 2.26, "HSE06, relaxed": 1.88}, {"member": "cell 2, site 171 (In3Ga)", "r²SCAN": 0.79, "HSE06": 1.74, "DD-PBE0": 2.17, "HISS": 2.31, "HSE06, relaxed": 1.77}, {"member": "cell 3, site 166 (In2GaZn)", "note": "Its charges' forms lie 2.2 Å apart.", "r²SCAN": 1.27, "HSE06": 2.15, "DD-PBE0": 2.58, "HISS": 2.68, "HSE06, relaxed": 2.19}, {"member": "cell 3, site 84 (In3Ga)", "r²SCAN": 0.84, "HSE06": 1.74, "DD-PBE0": 2.17, "HISS": 2.3, "HSE06, relaxed": 1.78}, {"member": "cell 4, site 133 (In3)", "note": "Its defect led to a lower form of the cell.", "r²SCAN": 1.22, "HSE06": 2.11, "DD-PBE0": 2.54, "HISS": 2.66, "HSE06, relaxed": 2.12}, {"member": "cell 4, site 168 (In2GaZn)", "r²SCAN": 0.83, "HSE06": 1.75, "DD-PBE0": 2.18, "HISS": 2.32, "HSE06, relaxed": 1.79}, {"member": "cell 5, site 103 (In3)", "r²SCAN": 0.37, "HSE06": 1.33, "DD-PBE0": 1.76, "HISS": 1.91, "HSE06, relaxed": 1.37}, {"member": "cell 5, site 151 (In2Ga)", "r²SCAN": 0.8, "HSE06": 1.65, "DD-PBE0": 2.07, "HISS": 2.11, "HSE06, relaxed": 1.69}, {"member": "cell 6, site 170 (In3)", "note": "Its charges' forms lie 2.7 Å apart.", "r²SCAN": 1.12, "HSE06": 2.09, "DD-PBE0": 2.53, "HISS": 2.75, "HSE06, relaxed": 2.11}, {"member": "cell 6, site 86 (In3Zn)", "r²SCAN": 0.59, "HSE06": 1.48, "DD-PBE0": 1.9, "HISS": 2.01, "HSE06, relaxed": 1.51}, {"member": "cell 7, site 106 (In3)", "note": "One of its forms is shallow in r²SCAN.", "r²SCAN": 1.09, "HSE06": 2.03, "DD-PBE0": 2.46, "HISS": 2.54}, {"member": "cell 7, site 169 (In4)", "note": "Its defect led to a lower form of the cell.", "r²SCAN": 0.58, "HSE06": 1.51, "DD-PBE0": 1.94, "HISS": 2.0, "HSE06, relaxed": 1.57}], "agreement": {"margin": 0.05, "all methods": {"on_each_member's_sign": {"agree": 14, "disagree": 0}, "on_each_pair's_order": {"agree": 71, "disagree": 7, "too_close_to_tell": 13}}, "HSE06 against r²SCAN": {"on_each_member's_sign": {"agree": 14, "disagree": 0}, "on_each_pair's_order": {"agree": 77, "disagree": 0, "too_close_to_tell": 14}, "mean_difference": 0.901, "mean_absolute_difference_as_percent_of_the_mean_size": 107.6, "mean_absolute_difference_in_changes_between_members_as_percent_of_their_mean_size": 18.4}, "DD-PBE0 against r²SCAN": {"on_each_member's_sign": {"agree": 14, "disagree": 0}, "on_each_pair's_order": {"agree": 76, "disagree": 0, "too_close_to_tell": 15}, "mean_difference": 1.33, "mean_absolute_difference_as_percent_of_the_mean_size": 158.7, "mean_absolute_difference_in_changes_between_members_as_percent_of_their_mean_size": 20.1}, "HISS against r²SCAN": {"on_each_member's_sign": {"agree": 14, "disagree": 0}, "on_each_pair's_order": {"agree": 72, "disagree": 7, "too_close_to_tell": 12}, "mean_difference": 1.42, "mean_absolute_difference_as_percent_of_the_mean_size": 169.6, "mean_absolute_difference_in_changes_between_members_as_percent_of_their_mean_size": 42.2}, "HSE06, relaxed against r²SCAN": {"on_each_member's_sign": {"agree": 12, "disagree": 0}, "on_each_pair's_order": {"agree": 55, "disagree": 0, "too_close_to_tell": 11}, "mean_difference": 0.932, "mean_absolute_difference_as_percent_of_the_mean_size": 110.6, "mean_absolute_difference_in_changes_between_members_as_percent_of_their_mean_size": 19.9}}}, {"quantity": "the level (+1/0) over the valence edge, in eV", "methods_and_checks": ["Plane-wave PAW DFT in our DFT code, in periodic amorphous cells of about 72 metal atoms that a learned potential quenched and r²SCAN relaxed. r²SCAN found the structures, and the hybrids are single points there. DD-PBE0 has 1/ε∞ of exact exchange, and HISS is a double range-separated hybrid. Each site is an O that was chosen at random, apart from its cell's others. \"HSE06, relaxed\" is no single point, but has each structure converged again in HSE06. At each charge DFT relaxed starting structures about the site. Where a first round of those gave a form of the wanted sort, with an even number of electrons, a learned potential proposed more. The lowest form of that sort was taken, which needn't be the lowest in the cell. Where hops were searched, it then settled, step by step, into any lower minimum that it reaches with its charge kept, either over less than 0.2 eV or, if that minimum is no hop away, by a way no higher than its lowest hop. The film wasn't annealed about it. At −1 it's the ion N³⁻ at the chosen O's site, or within 2.5 Å of it. At 0 that N has one hole, and at +1 it's bonded to a neighbouring O, wherever the two then lie. A lone N with two holes, or one that is bonded to several O, wasn't searched. A single hole counts as trapped if two atoms have at least 0.45 of its spin in r²SCAN, by Hirshfeld's moments. r²SCAN tends to spread a hole, and to distort the film too little about it. It may find none where a hybrid would, and the hybrids' single points may bind one too weakly. That, or a missed form, would make the correlation energy U too low. A formation energy has the Fermi level at the same method's conduction edge, counts N from ½N₂ and O from ½O₂ at rest, and has Kumagai and Oba's correction for a charge's images. A level (q/q′) is the Fermi level at which those charges' lowest forms tie. Unless they say otherwise, levels are counted from the same method's conduction edge in the perfect cell, with its atoms at rest, so a positive one is in the band. The valence edge is that cell's highest filled level, and a level under it means that the holes would rather be in the band. Two charges' forms may lie at different places, and what is calculated from both then includes the energy of that move. A site that has no such form, as one that traps nothing, has no value. At 30 sites of ten such defects in three compositions, r²SCAN's search was repeated with up to twice the starts and other random shakes. Of their 55 forms, 51 kept their energy within 0.05 eV. The other four differed by 0.3 to 0.5 eV (20 to 35% of r²SCAN's mean gap), two each way, so a search can miss a lower form. In cells four times as large, relaxed again in r²SCAN at the lower cutoff and with no new search, 55 formation energies moved by 0.13 eV, and 39 levels by 0.12 (root mean squares; both about 9% of that gap). Those of charged added O, of two holes and of two trapped electrons moved by up to 0.5. At the same structures, 16 r²SCAN levels differed in VASP by 0.04 eV, and 47 formation energies by 0.08 (root mean squares; 3 and 6% of that gap). From each method's conduction edge, 27 two-electron levels of added O, and of N, F or Cl in an O's place, lay on average 0.60 eV higher in r²SCAN than in the RPA with G₀W₀'s edge, and 0.42 higher in HSE06 (20 and 14% of G₀W₀'s gap). DD-PBE0's and HISS's differed from the RPA's by 2 and 4% of it (root mean squares). No energy or level of this defect in an amorphous film was compared with a measurement, so those and their trends with composition are unchecked. In crystals, the enthalpies of making Zn₃N₂, GaN and InN from their metals' oxides and N₂, with O₂ given off, were compared with measured ones, at 298 K and with r²SCAN's harmonic modes. HSE06's were 8% too low (0.39 eV for each N; a root mean square), which misses our bar of 0.2 eV, DD-PBE0's 8%, r²SCAN's 6% and HISS's 3%. HSE06's changes between metals were off by 22% of the measured changes, within our bar of 50%. In crystalline ZnO, the (0/−1) level's depth under the conduction edge was compared with a measured optical threshold. HSE06's was 45% too shallow (0.95 eV), which misses our bar of 0.3 eV, r²SCAN's 72%, DD-PBE0's 30% and HISS's 27%, though a threshold can overstate a level's depth. There HSE06 puts most of the neutral form's hole on N, as is observed. The level's change between oxides is unchecked. HSE06's gap of amorphous InGaZnO₄ is 21% under measured ones, and DD-PBE0's and HISS's are 8 to 9% over."], "members": [{"member": "cell 1, site 140 (InGa2)", "r²SCAN": 0.11, "HSE06": 1.05, "DD-PBE0": 1.46, "HISS": 1.28}, {"member": "cell 1, site 98 (In4)", "r²SCAN": 0.82, "HSE06": 1.81, "DD-PBE0": 2.23, "HISS": 2.11}, {"member": "cell 2, site 136 (In4)", "r²SCAN": 0.77, "HSE06": 1.69, "DD-PBE0": 2.09, "HISS": 1.87, "HSE06, relaxed": 1.72}, {"member": "cell 2, site 171 (In3Ga)", "r²SCAN": 0.53, "HSE06": 1.65, "DD-PBE0": 2.08, "HISS": 2.14, "HSE06, relaxed": 1.69}, {"member": "cell 3, site 166 (In2GaZn)", "r²SCAN": 1.42, "HSE06": 2.47, "DD-PBE0": 2.89, "HISS": 2.94, "HSE06, relaxed": 2.51}, {"member": "cell 3, site 84 (In3Ga)", "r²SCAN": 0.83, "HSE06": 1.82, "DD-PBE0": 2.23, "HISS": 2.21, "HSE06, relaxed": 1.87}, {"member": "cell 4, site 133 (In3)", "note": "Its defect led to a lower form of the cell.", "r²SCAN": 1.14, "HSE06": 2.04, "DD-PBE0": 2.45, "HISS": 2.32, "HSE06, relaxed": 2.07}, {"member": "cell 4, site 168 (In2GaZn)", "r²SCAN": 1.03, "HSE06": 2.22, "DD-PBE0": 2.65, "HISS": 2.79, "HSE06, relaxed": 2.27}, {"member": "cell 5, site 103 (In3)", "r²SCAN": 0.01, "HSE06": 1.1, "DD-PBE0": 1.51, "HISS": 1.52, "HSE06, relaxed": 1.16}, {"member": "cell 5, site 151 (In2Ga)", "r²SCAN": 0.47, "HSE06": 1.42, "DD-PBE0": 1.82, "HISS": 1.69, "HSE06, relaxed": 1.45}, {"member": "cell 6, site 170 (In3)", "note": "Its charges' forms lie 2.4 Å apart.", "r²SCAN": 1.21, "HSE06": 2.36, "DD-PBE0": 2.78, "HISS": 2.94, "HSE06, relaxed": 2.37}, {"member": "cell 6, site 86 (In3Zn)", "r²SCAN": 0.31, "HSE06": 1.4, "DD-PBE0": 1.81, "HISS": 1.84, "HSE06, relaxed": 1.43}, {"member": "cell 7, site 106 (In3)", "r²SCAN": 0.53, "HSE06": 1.47, "DD-PBE0": 1.88, "HISS": 1.7}, {"member": "cell 7, site 169 (In4)", "note": "Its defect led to a lower form of the cell.", "r²SCAN": 0.4, "HSE06": 1.51, "DD-PBE0": 1.93, "HISS": 1.9, "HSE06, relaxed": 1.57}], "agreement": {"margin": 0.05, "all methods": {"on_each_member's_sign": {"agree": 13, "disagree": 0, "too_close_to_tell": 1}, "on_each_pair's_order": {"agree": 76, "disagree": 7, "too_close_to_tell": 8}}, "HSE06 against r²SCAN": {"on_each_member's_sign": {"agree": 13, "disagree": 0, "too_close_to_tell": 1}, "on_each_pair's_order": {"agree": 81, "disagree": 2, "too_close_to_tell": 8}, "mean_difference": 1.03, "mean_absolute_difference_as_percent_of_the_mean_size": 150.6, "mean_absolute_difference_in_changes_between_members_as_percent_of_their_mean_size": 22.5}, "DD-PBE0 against r²SCAN": {"on_each_member's_sign": {"agree": 13, "disagree": 0, "too_close_to_tell": 1}, "on_each_pair's_order": {"agree": 82, "disagree": 2, "too_close_to_tell": 7}, "mean_difference": 1.45, "mean_absolute_difference_as_percent_of_the_mean_size": 211.2, "mean_absolute_difference_in_changes_between_members_as_percent_of_their_mean_size": 24.2}, "HISS against r²SCAN": {"on_each_member's_sign": {"agree": 13, "disagree": 0, "too_close_to_tell": 1}, "on_each_pair's_order": {"agree": 76, "disagree": 7, "too_close_to_tell": 8}, "mean_difference": 1.41, "mean_absolute_difference_as_percent_of_the_mean_size": 205.3, "mean_absolute_difference_in_changes_between_members_as_percent_of_their_mean_size": 51.8}, "HSE06, relaxed against r²SCAN": {"on_each_member's_sign": {"agree": 10, "disagree": 0, "too_close_to_tell": 1}, "on_each_pair's_order": {"agree": 51, "disagree": 2, "too_close_to_tell": 2}, "mean_difference": 1.09, "mean_absolute_difference_as_percent_of_the_mean_size": 147.7, "mean_absolute_difference_in_changes_between_members_as_percent_of_their_mean_size": 22.9}}}, {"quantity": "the level (0/−1) over the valence edge, in eV", "methods_and_checks": ["Plane-wave PAW DFT in our DFT code, in periodic amorphous cells of about 72 metal atoms that a learned potential quenched and r²SCAN relaxed. r²SCAN found the structures, and the hybrids are single points there. DD-PBE0 has 1/ε∞ of exact exchange, and HISS is a double range-separated hybrid. Each site is an O that was chosen at random, apart from its cell's others. \"HSE06, relaxed\" is no single point, but has each structure converged again in HSE06. At each charge DFT relaxed starting structures about the site. Where a first round of those gave a form of the wanted sort, with an even number of electrons, a learned potential proposed more. The lowest form of that sort was taken, which needn't be the lowest in the cell. Where hops were searched, it then settled, step by step, into any lower minimum that it reaches with its charge kept, either over less than 0.2 eV or, if that minimum is no hop away, by a way no higher than its lowest hop. The film wasn't annealed about it. At −1 it's the ion N³⁻ at the chosen O's site, or within 2.5 Å of it. At 0 that N has one hole, and at +1 it's bonded to a neighbouring O, wherever the two then lie. A lone N with two holes, or one that is bonded to several O, wasn't searched. A single hole counts as trapped if two atoms have at least 0.45 of its spin in r²SCAN, by Hirshfeld's moments. r²SCAN tends to spread a hole, and to distort the film too little about it. It may find none where a hybrid would, and the hybrids' single points may bind one too weakly. That, or a missed form, would make the correlation energy U too low. A formation energy has the Fermi level at the same method's conduction edge, counts N from ½N₂ and O from ½O₂ at rest, and has Kumagai and Oba's correction for a charge's images. A level (q/q′) is the Fermi level at which those charges' lowest forms tie. Unless they say otherwise, levels are counted from the same method's conduction edge in the perfect cell, with its atoms at rest, so a positive one is in the band. The valence edge is that cell's highest filled level, and a level under it means that the holes would rather be in the band. Two charges' forms may lie at different places, and what is calculated from both then includes the energy of that move. A site that has no such form, as one that traps nothing, has no value. At 30 sites of ten such defects in three compositions, r²SCAN's search was repeated with up to twice the starts and other random shakes. Of their 55 forms, 51 kept their energy within 0.05 eV. The other four differed by 0.3 to 0.5 eV (20 to 35% of r²SCAN's mean gap), two each way, so a search can miss a lower form. In cells four times as large, relaxed again in r²SCAN at the lower cutoff and with no new search, 55 formation energies moved by 0.13 eV, and 39 levels by 0.12 (root mean squares; both about 9% of that gap). Those of charged added O, of two holes and of two trapped electrons moved by up to 0.5. At the same structures, 16 r²SCAN levels differed in VASP by 0.04 eV, and 47 formation energies by 0.08 (root mean squares; 3 and 6% of that gap). From each method's conduction edge, 27 two-electron levels of added O, and of N, F or Cl in an O's place, lay on average 0.60 eV higher in r²SCAN than in the RPA with G₀W₀'s edge, and 0.42 higher in HSE06 (20 and 14% of G₀W₀'s gap). DD-PBE0's and HISS's differed from the RPA's by 2 and 4% of it (root mean squares). No energy or level of this defect in an amorphous film was compared with a measurement, so those and their trends with composition are unchecked. In crystals, the enthalpies of making Zn₃N₂, GaN and InN from their metals' oxides and N₂, with O₂ given off, were compared with measured ones, at 298 K and with r²SCAN's harmonic modes. HSE06's were 8% too low (0.39 eV for each N; a root mean square), which misses our bar of 0.2 eV, DD-PBE0's 8%, r²SCAN's 6% and HISS's 3%. HSE06's changes between metals were off by 22% of the measured changes, within our bar of 50%. In crystalline ZnO, the (0/−1) level's depth under the conduction edge was compared with a measured optical threshold. HSE06's was 45% too shallow (0.95 eV), which misses our bar of 0.3 eV, r²SCAN's 72%, DD-PBE0's 30% and HISS's 27%, though a threshold can overstate a level's depth. There HSE06 puts most of the neutral form's hole on N, as is observed. The level's change between oxides is unchecked. HSE06's gap of amorphous InGaZnO₄ is 21% under measured ones, and DD-PBE0's and HISS's are 8 to 9% over."], "members": [{"member": "cell 1, site 140 (InGa2)", "r²SCAN": 0.93, "HSE06": 1.84, "DD-PBE0": 2.28, "HISS": 2.6}, {"member": "cell 1, site 98 (In4)", "r²SCAN": 0.57, "HSE06": 1.15, "DD-PBE0": 1.57, "HISS": 1.55}, {"member": "cell 2, site 136 (In4)", "r²SCAN": 1.24, "HSE06": 2.02, "DD-PBE0": 2.46, "HISS": 2.65, "HSE06, relaxed": 2.04}, {"member": "cell 2, site 171 (In3Ga)", "r²SCAN": 1.04, "HSE06": 1.83, "DD-PBE0": 2.27, "HISS": 2.48, "HSE06, relaxed": 1.85}, {"member": "cell 3, site 166 (In2GaZn)", "r²SCAN": 1.12, "HSE06": 1.83, "DD-PBE0": 2.26, "HISS": 2.42, "HSE06, relaxed": 1.86}, {"member": "cell 3, site 84 (In3Ga)", "r²SCAN": 0.85, "HSE06": 1.67, "DD-PBE0": 2.11, "HISS": 2.39, "HSE06, relaxed": 1.69}, {"member": "cell 4, site 133 (In3)", "note": "Its defect led to a lower form of the cell.", "r²SCAN": 1.3, "HSE06": 2.18, "DD-PBE0": 2.63, "HISS": 3.0, "HSE06, relaxed": 2.18}, {"member": "cell 4, site 168 (In2GaZn)", "r²SCAN": 0.63, "HSE06": 1.29, "DD-PBE0": 1.71, "HISS": 1.84, "HSE06, relaxed": 1.32}, {"member": "cell 5, site 103 (In3)", "r²SCAN": 0.72, "HSE06": 1.57, "DD-PBE0": 2.01, "HISS": 2.31, "HSE06, relaxed": 1.58}, {"member": "cell 5, site 151 (In2Ga)", "r²SCAN": 1.12, "HSE06": 1.89, "DD-PBE0": 2.32, "HISS": 2.53, "HSE06, relaxed": 1.93}, {"member": "cell 6, site 170 (In3)", "r²SCAN": 1.03, "HSE06": 1.83, "DD-PBE0": 2.27, "HISS": 2.56, "HSE06, relaxed": 1.85}, {"member": "cell 6, site 86 (In3Zn)", "r²SCAN": 0.87, "HSE06": 1.56, "DD-PBE0": 2.0, "HISS": 2.17, "HSE06, relaxed": 1.59}, {"member": "cell 7, site 106 (In3)", "note": "One of its forms is shallow in r²SCAN.", "r²SCAN": 1.65, "HSE06": 2.59, "DD-PBE0": 3.04, "HISS": 3.39, "HSE06, relaxed": 2.66}, {"member": "cell 7, site 169 (In4)", "note": "Its defect led to a lower form of the cell.", "r²SCAN": 0.77, "HSE06": 1.52, "DD-PBE0": 1.95, "HISS": 2.1, "HSE06, relaxed": 1.57}], "agreement": {"margin": 0.05, "all methods": {"on_each_member's_sign": {"agree": 14, "disagree": 0}, "on_each_pair's_order": {"agree": 75, "disagree": 6, "too_close_to_tell": 10}}, "HSE06 against r²SCAN": {"on_each_member's_sign": {"agree": 14, "disagree": 0}, "on_each_pair's_order": {"agree": 79, "disagree": 0, "too_close_to_tell": 12}, "mean_difference": 0.781, "mean_absolute_difference_as_percent_of_the_mean_size": 79.0, "mean_absolute_difference_in_changes_between_members_as_percent_of_their_mean_size": 34.7}, "DD-PBE0 against r²SCAN": {"on_each_member's_sign": {"agree": 14, "disagree": 0}, "on_each_pair's_order": {"agree": 77, "disagree": 0, "too_close_to_tell": 14}, "mean_difference": 1.22, "mean_absolute_difference_as_percent_of_the_mean_size": 123.1, "mean_absolute_difference_in_changes_between_members_as_percent_of_their_mean_size": 37.4}, "HISS against r²SCAN": {"on_each_member's_sign": {"agree": 14, "disagree": 0}, "on_each_pair's_order": {"agree": 76, "disagree": 6, "too_close_to_tell": 9}, "mean_difference": 1.44, "mean_absolute_difference_as_percent_of_the_mean_size": 145.6, "mean_absolute_difference_in_changes_between_members_as_percent_of_their_mean_size": 72.4}, "HSE06, relaxed against r²SCAN": {"on_each_member's_sign": {"agree": 12, "disagree": 0}, "on_each_pair's_order": {"agree": 58, "disagree": 0, "too_close_to_tell": 8}, "mean_difference": 0.815, "mean_absolute_difference_as_percent_of_the_mean_size": 79.3, "mean_absolute_difference_in_changes_between_members_as_percent_of_their_mean_size": 27.7}}}, {"quantity": "the correlation energy U, which is the second electron's level less the first's, in eV", "methods_and_checks": ["Plane-wave PAW DFT in our DFT code, in periodic amorphous cells of about 72 metal atoms that a learned potential quenched and r²SCAN relaxed. r²SCAN found the structures, and the hybrids are single points there. DD-PBE0 has 1/ε∞ of exact exchange, and HISS is a double range-separated hybrid. Each site is an O that was chosen at random, apart from its cell's others. \"HSE06, relaxed\" is no single point, but has each structure converged again in HSE06. At each charge DFT relaxed starting structures about the site. Where a first round of those gave a form of the wanted sort, with an even number of electrons, a learned potential proposed more. The lowest form of that sort was taken, which needn't be the lowest in the cell. Where hops were searched, it then settled, step by step, into any lower minimum that it reaches with its charge kept, either over less than 0.2 eV or, if that minimum is no hop away, by a way no higher than its lowest hop. The film wasn't annealed about it. At −1 it's the ion N³⁻ at the chosen O's site, or within 2.5 Å of it. At 0 that N has one hole, and at +1 it's bonded to a neighbouring O, wherever the two then lie. A lone N with two holes, or one that is bonded to several O, wasn't searched. A single hole counts as trapped if two atoms have at least 0.45 of its spin in r²SCAN, by Hirshfeld's moments. r²SCAN tends to spread a hole, and to distort the film too little about it. It may find none where a hybrid would, and the hybrids' single points may bind one too weakly. That, or a missed form, would make the correlation energy U too low. A formation energy has the Fermi level at the same method's conduction edge, counts N from ½N₂ and O from ½O₂ at rest, and has Kumagai and Oba's correction for a charge's images. A level (q/q′) is the Fermi level at which those charges' lowest forms tie. Unless they say otherwise, levels are counted from the same method's conduction edge in the perfect cell, with its atoms at rest, so a positive one is in the band. The valence edge is that cell's highest filled level, and a level under it means that the holes would rather be in the band. Two charges' forms may lie at different places, and what is calculated from both then includes the energy of that move. A site that has no such form, as one that traps nothing, has no value. At 30 sites of ten such defects in three compositions, r²SCAN's search was repeated with up to twice the starts and other random shakes. Of their 55 forms, 51 kept their energy within 0.05 eV. The other four differed by 0.3 to 0.5 eV (20 to 35% of r²SCAN's mean gap), two each way, so a search can miss a lower form. In cells four times as large, relaxed again in r²SCAN at the lower cutoff and with no new search, 55 formation energies moved by 0.13 eV, and 39 levels by 0.12 (root mean squares; both about 9% of that gap). Those of charged added O, of two holes and of two trapped electrons moved by up to 0.5. At the same structures, 16 r²SCAN levels differed in VASP by 0.04 eV, and 47 formation energies by 0.08 (root mean squares; 3 and 6% of that gap). From each method's conduction edge, 27 two-electron levels of added O, and of N, F or Cl in an O's place, lay on average 0.60 eV higher in r²SCAN than in the RPA with G₀W₀'s edge, and 0.42 higher in HSE06 (20 and 14% of G₀W₀'s gap). DD-PBE0's and HISS's differed from the RPA's by 2 and 4% of it (root mean squares). No energy or level of this defect in an amorphous film was compared with a measurement, so those and their trends with composition are unchecked. In crystals, the enthalpies of making Zn₃N₂, GaN and InN from their metals' oxides and N₂, with O₂ given off, were compared with measured ones, at 298 K and with r²SCAN's harmonic modes. HSE06's were 8% too low (0.39 eV for each N; a root mean square), which misses our bar of 0.2 eV, DD-PBE0's 8%, r²SCAN's 6% and HISS's 3%. HSE06's changes between metals were off by 22% of the measured changes, within our bar of 50%. In crystalline ZnO, the (0/−1) level's depth under the conduction edge was compared with a measured optical threshold. HSE06's was 45% too shallow (0.95 eV), which misses our bar of 0.3 eV, r²SCAN's 72%, DD-PBE0's 30% and HISS's 27%, though a threshold can overstate a level's depth. There HSE06 puts most of the neutral form's hole on N, as is observed. The level's change between oxides is unchecked. HSE06's gap of amorphous InGaZnO₄ is 21% under measured ones, and DD-PBE0's and HISS's are 8 to 9% over."], "members": [{"member": "cell 1, site 140 (InGa2)", "r²SCAN": 0.82, "HSE06": 0.79, "DD-PBE0": 0.83, "HISS": 1.32}, {"member": "cell 1, site 98 (In4)", "r²SCAN": -0.25, "HSE06": -0.65, "DD-PBE0": -0.65, "HISS": -0.57}, {"member": "cell 2, site 136 (In4)", "r²SCAN": 0.47, "HSE06": 0.33, "DD-PBE0": 0.37, "HISS": 0.78, "HSE06, relaxed": 0.32}, {"member": "cell 2, site 171 (In3Ga)", "r²SCAN": 0.51, "HSE06": 0.18, "DD-PBE0": 0.19, "HISS": 0.34, "HSE06, relaxed": 0.16}, {"member": "cell 3, site 166 (In2GaZn)", "note": "Its charges' forms lie up to 2.2 Å apart.", "r²SCAN": -0.3, "HSE06": -0.64, "DD-PBE0": -0.63, "HISS": -0.52, "HSE06, relaxed": -0.65}, {"member": "cell 3, site 84 (In3Ga)", "r²SCAN": 0.03, "HSE06": -0.15, "DD-PBE0": -0.13, "HISS": 0.18, "HSE06, relaxed": -0.18}, {"member": "cell 4, site 133 (In3)", "note": "Its defect led to a lower form of the cell.", "r²SCAN": 0.16, "HSE06": 0.13, "DD-PBE0": 0.18, "HISS": 0.68, "HSE06, relaxed": 0.11}, {"member": "cell 4, site 168 (In2GaZn)", "r²SCAN": -0.41, "HSE06": -0.93, "DD-PBE0": -0.93, "HISS": -0.95, "HSE06, relaxed": -0.95}, {"member": "cell 5, site 103 (In3)", "r²SCAN": 0.7, "HSE06": 0.46, "DD-PBE0": 0.5, "HISS": 0.79, "HSE06, relaxed": 0.42}, {"member": "cell 5, site 151 (In2Ga)", "r²SCAN": 0.66, "HSE06": 0.47, "DD-PBE0": 0.5, "HISS": 0.84, "HSE06, relaxed": 0.48}, {"member": "cell 6, site 170 (In3)", "note": "Its charges' forms lie up to 2.7 Å apart.", "r²SCAN": -0.18, "HSE06": -0.54, "DD-PBE0": -0.51, "HISS": -0.38, "HSE06, relaxed": -0.52}, {"member": "cell 6, site 86 (In3Zn)", "r²SCAN": 0.56, "HSE06": 0.16, "DD-PBE0": 0.19, "HISS": 0.33, "HSE06, relaxed": 0.16}, {"member": "cell 7, site 106 (In3)", "note": "One of its forms is shallow in r²SCAN.", "r²SCAN": 1.11, "HSE06": 1.11, "DD-PBE0": 1.16, "HISS": 1.69}, {"member": "cell 7, site 169 (In4)", "note": "Its defect led to a lower form of the cell.", "r²SCAN": 0.37, "HSE06": 0.01, "DD-PBE0": 0.03, "HISS": 0.21, "HSE06, relaxed": 0.0}], "agreement": {"margin": 0.05, "all methods": {"on_each_member's_sign": {"agree": 12, "disagree": 1, "too_close_to_tell": 1}, "on_each_pair's_order": {"agree": 81, "disagree": 4, "too_close_to_tell": 6}}, "HSE06 against r²SCAN": {"on_each_member's_sign": {"agree": 12, "disagree": 0, "too_close_to_tell": 2}, "on_each_pair's_order": {"agree": 83, "disagree": 2, "too_close_to_tell": 6}, "mean_difference": -0.251, "mean_absolute_difference_as_percent_of_the_mean_size": 53.9, "mean_absolute_difference_in_changes_between_members_as_percent_of_their_mean_size": 34.1}, "DD-PBE0 against r²SCAN": {"on_each_member's_sign": {"agree": 12, "disagree": 0, "too_close_to_tell": 2}, "on_each_pair's_order": {"agree": 83, "disagree": 2, "too_close_to_tell": 6}, "mean_difference": -0.225, "mean_absolute_difference_as_percent_of_the_mean_size": 50.7, "mean_absolute_difference_in_changes_between_members_as_percent_of_their_mean_size": 37.0}, "HISS against r²SCAN": {"on_each_member's_sign": {"agree": 13, "disagree": 0, "too_close_to_tell": 1}, "on_each_pair's_order": {"agree": 81, "disagree": 4, "too_close_to_tell": 6}, "mean_difference": 0.035, "mean_absolute_difference_as_percent_of_the_mean_size": 63.9, "mean_absolute_difference_in_changes_between_members_as_percent_of_their_mean_size": 73.9}, "HSE06, relaxed against r²SCAN": {"on_each_member's_sign": {"agree": 9, "disagree": 0, "too_close_to_tell": 2}, "on_each_pair's_order": {"agree": 48, "disagree": 2, "too_close_to_tell": 5}, "mean_difference": -0.293, "mean_absolute_difference_as_percent_of_the_mean_size": 74.0, "mean_absolute_difference_in_changes_between_members_as_percent_of_their_mean_size": 33.9}}}, {"quantity": "the formation energy at charge +1, in eV", "methods_and_checks": ["Plane-wave PAW DFT in our DFT code, in periodic amorphous cells of about 72 metal atoms that a learned potential quenched and r²SCAN relaxed. r²SCAN found the structures, and the hybrids are single points there. DD-PBE0 has 1/ε∞ of exact exchange, and HISS is a double range-separated hybrid. Each site is an O that was chosen at random, apart from its cell's others. \"HSE06, relaxed\" is no single point, but has each structure converged again in HSE06. At each charge DFT relaxed starting structures about the site. Where a first round of those gave a form of the wanted sort, with an even number of electrons, a learned potential proposed more. The lowest form of that sort was taken, which needn't be the lowest in the cell. Where hops were searched, it then settled, step by step, into any lower minimum that it reaches with its charge kept, either over less than 0.2 eV or, if that minimum is no hop away, by a way no higher than its lowest hop. The film wasn't annealed about it. At −1 it's the ion N³⁻ at the chosen O's site, or within 2.5 Å of it. At 0 that N has one hole, and at +1 it's bonded to a neighbouring O, wherever the two then lie. A lone N with two holes, or one that is bonded to several O, wasn't searched. A single hole counts as trapped if two atoms have at least 0.45 of its spin in r²SCAN, by Hirshfeld's moments. r²SCAN tends to spread a hole, and to distort the film too little about it. It may find none where a hybrid would, and the hybrids' single points may bind one too weakly. That, or a missed form, would make the correlation energy U too low. A formation energy has the Fermi level at the same method's conduction edge, counts N from ½N₂ and O from ½O₂ at rest, and has Kumagai and Oba's correction for a charge's images. A level (q/q′) is the Fermi level at which those charges' lowest forms tie. Unless they say otherwise, levels are counted from the same method's conduction edge in the perfect cell, with its atoms at rest, so a positive one is in the band. The valence edge is that cell's highest filled level, and a level under it means that the holes would rather be in the band. Two charges' forms may lie at different places, and what is calculated from both then includes the energy of that move. A site that has no such form, as one that traps nothing, has no value. At 30 sites of ten such defects in three compositions, r²SCAN's search was repeated with up to twice the starts and other random shakes. Of their 55 forms, 51 kept their energy within 0.05 eV. The other four differed by 0.3 to 0.5 eV (20 to 35% of r²SCAN's mean gap), two each way, so a search can miss a lower form. In cells four times as large, relaxed again in r²SCAN at the lower cutoff and with no new search, 55 formation energies moved by 0.13 eV, and 39 levels by 0.12 (root mean squares; both about 9% of that gap). Those of charged added O, of two holes and of two trapped electrons moved by up to 0.5. At the same structures, 16 r²SCAN levels differed in VASP by 0.04 eV, and 47 formation energies by 0.08 (root mean squares; 3 and 6% of that gap). From each method's conduction edge, 27 two-electron levels of added O, and of N, F or Cl in an O's place, lay on average 0.60 eV higher in r²SCAN than in the RPA with G₀W₀'s edge, and 0.42 higher in HSE06 (20 and 14% of G₀W₀'s gap). DD-PBE0's and HISS's differed from the RPA's by 2 and 4% of it (root mean squares). No energy or level of this defect in an amorphous film was compared with a measurement, so those and their trends with composition are unchecked. In crystals, the enthalpies of making Zn₃N₂, GaN and InN from their metals' oxides and N₂, with O₂ given off, were compared with measured ones, at 298 K and with r²SCAN's harmonic modes. HSE06's were 8% too low (0.39 eV for each N; a root mean square), which misses our bar of 0.2 eV, DD-PBE0's 8%, r²SCAN's 6% and HISS's 3%. HSE06's changes between metals were off by 22% of the measured changes, within our bar of 50%. In crystalline ZnO, the (0/−1) level's depth under the conduction edge was compared with a measured optical threshold. HSE06's was 45% too shallow (0.95 eV), which misses our bar of 0.3 eV, r²SCAN's 72%, DD-PBE0's 30% and HISS's 27%, though a threshold can overstate a level's depth. There HSE06 puts most of the neutral form's hole on N, as is observed. The level's change between oxides is unchecked. HSE06's gap of amorphous InGaZnO₄ is 21% under measured ones, and DD-PBE0's and HISS's are 8 to 9% over."], "members": [{"member": "cell 1, site 140 (InGa2)", "r²SCAN": 5.44, "HSE06": 5.6, "DD-PBE0": 5.95, "HISS": 6.28}, {"member": "cell 1, site 98 (In4)", "r²SCAN": 5.18, "HSE06": 5.41, "DD-PBE0": 5.77, "HISS": 6.25, "HSE06, relaxed": 5.42}, {"member": "cell 2, site 136 (In4)", "r²SCAN": 5.03, "HSE06": 5.17, "DD-PBE0": 5.53, "HISS": 5.94, "HSE06, relaxed": 5.2}, {"member": "cell 2, site 171 (In3Ga)", "r²SCAN": 5.55, "HSE06": 5.54, "DD-PBE0": 5.88, "HISS": 6.05, "HSE06, relaxed": 5.57}, {"member": "cell 3, site 166 (In2GaZn)", "r²SCAN": 4.82, "HSE06": 4.89, "DD-PBE0": 5.23, "HISS": 5.42, "HSE06, relaxed": 4.91}, {"member": "cell 3, site 84 (In3Ga)", "r²SCAN": 5.51, "HSE06": 5.66, "DD-PBE0": 6.01, "HISS": 6.34, "HSE06, relaxed": 5.67}, {"member": "cell 4, site 133 (In3)", "note": "Its defect led to a lower form of the cell.", "r²SCAN": 4.71, "HSE06": 4.83, "DD-PBE0": 5.18, "HISS": 5.52, "HSE06, relaxed": 4.86}, {"member": "cell 4, site 168 (In2GaZn)", "r²SCAN": 5.08, "HSE06": 5.06, "DD-PBE0": 5.41, "HISS": 5.61, "HSE06, relaxed": 5.07}, {"member": "cell 5, site 103 (In3)", "r²SCAN": 5.94, "HSE06": 5.87, "DD-PBE0": 6.22, "HISS": 6.38, "HSE06, relaxed": 5.88}, {"member": "cell 5, site 151 (In2Ga)", "r²SCAN": 5.44, "HSE06": 5.59, "DD-PBE0": 5.95, "HISS": 6.34, "HSE06, relaxed": 5.63}, {"member": "cell 6, site 170 (In3)", "r²SCAN": 4.59, "HSE06": 4.5, "DD-PBE0": 4.84, "HISS": 4.96, "HSE06, relaxed": 4.56}, {"member": "cell 6, site 86 (In3Zn)", "r²SCAN": 5.45, "HSE06": 5.47, "DD-PBE0": 5.82, "HISS": 6.08, "HSE06, relaxed": 5.53}, {"member": "cell 7, site 106 (In3)", "r²SCAN": 4.9, "HSE06": 5.04, "DD-PBE0": 5.4, "HISS": 5.76}, {"member": "cell 7, site 169 (In4)", "note": "Its defect led to a lower form of the cell.", "r²SCAN": 5.4, "HSE06": 5.41, "DD-PBE0": 5.76, "HISS": 6.03, "HSE06, relaxed": 5.44}], "agreement": {"margin": 0.05, "all methods": {"on_each_member's_sign": {"agree": 14, "disagree": 0}, "on_each_pair's_order": {"agree": 70, "disagree": 7, "too_close_to_tell": 14}}, "HSE06 against r²SCAN": {"on_each_member's_sign": {"agree": 14, "disagree": 0}, "on_each_pair's_order": {"agree": 79, "disagree": 1, "too_close_to_tell": 11}, "mean_difference": 0.0714, "mean_absolute_difference_as_percent_of_the_mean_size": 1.9, "mean_absolute_difference_in_changes_between_members_as_percent_of_their_mean_size": 25.9}, "DD-PBE0 against r²SCAN": {"on_each_member's_sign": {"agree": 14, "disagree": 0}, "on_each_pair's_order": {"agree": 77, "disagree": 2, "too_close_to_tell": 12}, "mean_difference": 0.422, "mean_absolute_difference_as_percent_of_the_mean_size": 8.1, "mean_absolute_difference_in_changes_between_members_as_percent_of_their_mean_size": 27.1}, "HISS against r²SCAN": {"on_each_member's_sign": {"agree": 14, "disagree": 0}, "on_each_pair's_order": {"agree": 70, "disagree": 7, "too_close_to_tell": 14}, "mean_difference": 0.709, "mean_absolute_difference_as_percent_of_the_mean_size": 13.6, "mean_absolute_difference_in_changes_between_members_as_percent_of_their_mean_size": 55.1}, "HSE06, relaxed against r²SCAN": {"on_each_member's_sign": {"agree": 12, "disagree": 0}, "on_each_pair's_order": {"agree": 56, "disagree": 1, "too_close_to_tell": 9}, "mean_difference": 0.0867, "mean_absolute_difference_as_percent_of_the_mean_size": 2.0, "mean_absolute_difference_in_changes_between_members_as_percent_of_their_mean_size": 24.7}}}, {"quantity": "the formation energy at charge 0, in eV", "methods_and_checks": ["Plane-wave PAW DFT in our DFT code, in periodic amorphous cells of about 72 metal atoms that a learned potential quenched and r²SCAN relaxed. r²SCAN found the structures, and the hybrids are single points there. DD-PBE0 has 1/ε∞ of exact exchange, and HISS is a double range-separated hybrid. Each site is an O that was chosen at random, apart from its cell's others. \"HSE06, relaxed\" is no single point, but has each structure converged again in HSE06. At each charge DFT relaxed starting structures about the site. Where a first round of those gave a form of the wanted sort, with an even number of electrons, a learned potential proposed more. The lowest form of that sort was taken, which needn't be the lowest in the cell. Where hops were searched, it then settled, step by step, into any lower minimum that it reaches with its charge kept, either over less than 0.2 eV or, if that minimum is no hop away, by a way no higher than its lowest hop. The film wasn't annealed about it. At −1 it's the ion N³⁻ at the chosen O's site, or within 2.5 Å of it. At 0 that N has one hole, and at +1 it's bonded to a neighbouring O, wherever the two then lie. A lone N with two holes, or one that is bonded to several O, wasn't searched. A single hole counts as trapped if two atoms have at least 0.45 of its spin in r²SCAN, by Hirshfeld's moments. r²SCAN tends to spread a hole, and to distort the film too little about it. It may find none where a hybrid would, and the hybrids' single points may bind one too weakly. That, or a missed form, would make the correlation energy U too low. A formation energy has the Fermi level at the same method's conduction edge, counts N from ½N₂ and O from ½O₂ at rest, and has Kumagai and Oba's correction for a charge's images. A level (q/q′) is the Fermi level at which those charges' lowest forms tie. Unless they say otherwise, levels are counted from the same method's conduction edge in the perfect cell, with its atoms at rest, so a positive one is in the band. The valence edge is that cell's highest filled level, and a level under it means that the holes would rather be in the band. Two charges' forms may lie at different places, and what is calculated from both then includes the energy of that move. A site that has no such form, as one that traps nothing, has no value. At 30 sites of ten such defects in three compositions, r²SCAN's search was repeated with up to twice the starts and other random shakes. Of their 55 forms, 51 kept their energy within 0.05 eV. The other four differed by 0.3 to 0.5 eV (20 to 35% of r²SCAN's mean gap), two each way, so a search can miss a lower form. In cells four times as large, relaxed again in r²SCAN at the lower cutoff and with no new search, 55 formation energies moved by 0.13 eV, and 39 levels by 0.12 (root mean squares; both about 9% of that gap). Those of charged added O, of two holes and of two trapped electrons moved by up to 0.5. At the same structures, 16 r²SCAN levels differed in VASP by 0.04 eV, and 47 formation energies by 0.08 (root mean squares; 3 and 6% of that gap). From each method's conduction edge, 27 two-electron levels of added O, and of N, F or Cl in an O's place, lay on average 0.60 eV higher in r²SCAN than in the RPA with G₀W₀'s edge, and 0.42 higher in HSE06 (20 and 14% of G₀W₀'s gap). DD-PBE0's and HISS's differed from the RPA's by 2 and 4% of it (root mean squares). No energy or level of this defect in an amorphous film was compared with a measurement, so those and their trends with composition are unchecked. In crystals, the enthalpies of making Zn₃N₂, GaN and InN from their metals' oxides and N₂, with O₂ given off, were compared with measured ones, at 298 K and with r²SCAN's harmonic modes. HSE06's were 8% too low (0.39 eV for each N; a root mean square), which misses our bar of 0.2 eV, DD-PBE0's 8%, r²SCAN's 6% and HISS's 3%. HSE06's changes between metals were off by 22% of the measured changes, within our bar of 50%. In crystalline ZnO, the (0/−1) level's depth under the conduction edge was compared with a measured optical threshold. HSE06's was 45% too shallow (0.95 eV), which misses our bar of 0.3 eV, r²SCAN's 72%, DD-PBE0's 30% and HISS's 27%, though a threshold can overstate a level's depth. There HSE06 puts most of the neutral form's hole on N, as is observed. The level's change between oxides is unchecked. HSE06's gap of amorphous InGaZnO₄ is 21% under measured ones, and DD-PBE0's and HISS's are 8 to 9% over."], "members": [{"member": "cell 1, site 140 (InGa2)", "r²SCAN": 4.49, "HSE06": 4.54, "DD-PBE0": 4.54, "HISS": 4.58, "HSE06, relaxed": 4.54}, {"member": "cell 1, site 98 (In4)", "r²SCAN": 4.94, "HSE06": 5.11, "DD-PBE0": 5.13, "HISS": 5.38}, {"member": "cell 2, site 136 (In4)", "note": "Its own metals are In3.", "r²SCAN": 4.65, "HSE06": 4.65, "DD-PBE0": 4.66, "HISS": 4.71, "HSE06, relaxed": 4.66}, {"member": "cell 2, site 171 (In3Ga)", "r²SCAN": 4.92, "HSE06": 4.98, "DD-PBE0": 4.99, "HISS": 5.1, "HSE06, relaxed": 4.99}, {"member": "cell 3, site 166 (In2GaZn)", "note": "Its own metals are InGaZn.", "r²SCAN": 4.91, "HSE06": 5.0, "DD-PBE0": 5.01, "HISS": 5.1, "HSE06, relaxed": 4.99}, {"member": "cell 3, site 84 (In3Ga)", "r²SCAN": 5.0, "HSE06": 5.11, "DD-PBE0": 5.13, "HISS": 5.29, "HSE06, relaxed": 5.11}, {"member": "cell 4, site 133 (In3)", "note": "Its defect led to a lower form of the cell.", "r²SCAN": 4.6, "HSE06": 4.6, "DD-PBE0": 4.6, "HISS": 4.64, "HSE06, relaxed": 4.59}, {"member": "cell 4, site 168 (In2GaZn)", "r²SCAN": 4.84, "HSE06": 4.99, "DD-PBE0": 5.01, "HISS": 5.19, "HSE06, relaxed": 4.99}, {"member": "cell 5, site 103 (In3)", "r²SCAN": 4.73, "HSE06": 4.74, "DD-PBE0": 4.75, "HISS": 4.8, "HSE06, relaxed": 4.75}, {"member": "cell 5, site 151 (In2Ga)", "r²SCAN": 4.68, "HSE06": 4.79, "DD-PBE0": 4.79, "HISS": 4.93, "HSE06, relaxed": 4.78}, {"member": "cell 6, site 170 (In3)", "r²SCAN": 4.69, "HSE06": 4.71, "DD-PBE0": 4.72, "HISS": 4.79, "HSE06, relaxed": 4.7}, {"member": "cell 6, site 86 (In3Zn)", "note": "Its own metals are In2Zn.", "r²SCAN": 4.65, "HSE06": 4.72, "DD-PBE0": 4.73, "HISS": 4.82, "HSE06, relaxed": 4.73}, {"member": "cell 7, site 106 (In3)", "r²SCAN": 4.38, "HSE06": 4.4, "DD-PBE0": 4.4, "HISS": 4.46, "HSE06, relaxed": 4.4}, {"member": "cell 7, site 169 (In4)", "note": "Its defect led to a lower form of the cell.", "r²SCAN": 4.73, "HSE06": 4.81, "DD-PBE0": 4.82, "HISS": 4.95, "HSE06, relaxed": 4.8}], "agreement": {"margin": 0.05, "all methods": {"on_each_member's_sign": {"agree": 14, "disagree": 0}, "on_each_pair's_order": {"agree": 70, "disagree": 3, "too_close_to_tell": 18}}, "HSE06 against r²SCAN": {"on_each_member's_sign": {"agree": 14, "disagree": 0}, "on_each_pair's_order": {"agree": 71, "disagree": 0, "too_close_to_tell": 20}, "mean_difference": 0.0671, "mean_absolute_difference_as_percent_of_the_mean_size": 1.4, "mean_absolute_difference_in_changes_between_members_as_percent_of_their_mean_size": 31.0}, "DD-PBE0 against r²SCAN": {"on_each_member's_sign": {"agree": 14, "disagree": 0}, "on_each_pair's_order": {"agree": 71, "disagree": 0, "too_close_to_tell": 20}, "mean_difference": 0.0764, "mean_absolute_difference_as_percent_of_the_mean_size": 1.6, "mean_absolute_difference_in_changes_between_members_as_percent_of_their_mean_size": 33.6}, "HISS against r²SCAN": {"on_each_member's_sign": {"agree": 14, "disagree": 0}, "on_each_pair's_order": {"agree": 71, "disagree": 3, "too_close_to_tell": 17}, "mean_difference": 0.181, "mean_absolute_difference_as_percent_of_the_mean_size": 3.8, "mean_absolute_difference_in_changes_between_members_as_percent_of_their_mean_size": 66.3}, "HSE06, relaxed against r²SCAN": {"on_each_member's_sign": {"agree": 13, "disagree": 0}, "on_each_pair's_order": {"agree": 60, "disagree": 0, "too_close_to_tell": 18}, "mean_difference": 0.0585, "mean_absolute_difference_as_percent_of_the_mean_size": 1.3, "mean_absolute_difference_in_changes_between_members_as_percent_of_their_mean_size": 27.1}}}, {"quantity": "the formation energy at charge −1, in eV", "methods_and_checks": ["Plane-wave PAW DFT in our DFT code, in periodic amorphous cells of about 72 metal atoms that a learned potential quenched and r²SCAN relaxed. r²SCAN found the structures, and the hybrids are single points there. DD-PBE0 has 1/ε∞ of exact exchange, and HISS is a double range-separated hybrid. Each site is an O that was chosen at random, apart from its cell's others. \"HSE06, relaxed\" is no single point, but has each structure converged again in HSE06. At each charge DFT relaxed starting structures about the site. Where a first round of those gave a form of the wanted sort, with an even number of electrons, a learned potential proposed more. The lowest form of that sort was taken, which needn't be the lowest in the cell. Where hops were searched, it then settled, step by step, into any lower minimum that it reaches with its charge kept, either over less than 0.2 eV or, if that minimum is no hop away, by a way no higher than its lowest hop. The film wasn't annealed about it. At −1 it's the ion N³⁻ at the chosen O's site, or within 2.5 Å of it. At 0 that N has one hole, and at +1 it's bonded to a neighbouring O, wherever the two then lie. A lone N with two holes, or one that is bonded to several O, wasn't searched. A single hole counts as trapped if two atoms have at least 0.45 of its spin in r²SCAN, by Hirshfeld's moments. r²SCAN tends to spread a hole, and to distort the film too little about it. It may find none where a hybrid would, and the hybrids' single points may bind one too weakly. That, or a missed form, would make the correlation energy U too low. A formation energy has the Fermi level at the same method's conduction edge, counts N from ½N₂ and O from ½O₂ at rest, and has Kumagai and Oba's correction for a charge's images. A level (q/q′) is the Fermi level at which those charges' lowest forms tie. Unless they say otherwise, levels are counted from the same method's conduction edge in the perfect cell, with its atoms at rest, so a positive one is in the band. The valence edge is that cell's highest filled level, and a level under it means that the holes would rather be in the band. Two charges' forms may lie at different places, and what is calculated from both then includes the energy of that move. A site that has no such form, as one that traps nothing, has no value. At 30 sites of ten such defects in three compositions, r²SCAN's search was repeated with up to twice the starts and other random shakes. Of their 55 forms, 51 kept their energy within 0.05 eV. The other four differed by 0.3 to 0.5 eV (20 to 35% of r²SCAN's mean gap), two each way, so a search can miss a lower form. In cells four times as large, relaxed again in r²SCAN at the lower cutoff and with no new search, 55 formation energies moved by 0.13 eV, and 39 levels by 0.12 (root mean squares; both about 9% of that gap). Those of charged added O, of two holes and of two trapped electrons moved by up to 0.5. At the same structures, 16 r²SCAN levels differed in VASP by 0.04 eV, and 47 formation energies by 0.08 (root mean squares; 3 and 6% of that gap). From each method's conduction edge, 27 two-electron levels of added O, and of N, F or Cl in an O's place, lay on average 0.60 eV higher in r²SCAN than in the RPA with G₀W₀'s edge, and 0.42 higher in HSE06 (20 and 14% of G₀W₀'s gap). DD-PBE0's and HISS's differed from the RPA's by 2 and 4% of it (root mean squares). No energy or level of this defect in an amorphous film was compared with a measurement, so those and their trends with composition are unchecked. In crystals, the enthalpies of making Zn₃N₂, GaN and InN from their metals' oxides and N₂, with O₂ given off, were compared with measured ones, at 298 K and with r²SCAN's harmonic modes. HSE06's were 8% too low (0.39 eV for each N; a root mean square), which misses our bar of 0.2 eV, DD-PBE0's 8%, r²SCAN's 6% and HISS's 3%. HSE06's changes between metals were off by 22% of the measured changes, within our bar of 50%. In crystalline ZnO, the (0/−1) level's depth under the conduction edge was compared with a measured optical threshold. HSE06's was 45% too shallow (0.95 eV), which misses our bar of 0.3 eV, r²SCAN's 72%, DD-PBE0's 30% and HISS's 27%, though a threshold can overstate a level's depth. There HSE06 puts most of the neutral form's hole on N, as is observed. The level's change between oxides is unchecked. HSE06's gap of amorphous InGaZnO₄ is 21% under measured ones, and DD-PBE0's and HISS's are 8 to 9% over."], "members": [{"member": "cell 1, site 140 (InGa2)", "r²SCAN": 4.35, "HSE06": 4.27, "DD-PBE0": 3.97, "HISS": 4.2}, {"member": "cell 1, site 98 (In4)", "r²SCAN": 4.44, "HSE06": 4.16, "DD-PBE0": 3.85, "HISS": 3.95, "HSE06, relaxed": 4.11}, {"member": "cell 2, site 136 (In4)", "r²SCAN": 4.74, "HSE06": 4.47, "DD-PBE0": 4.15, "HISS": 4.27, "HSE06, relaxed": 4.43}, {"member": "cell 2, site 171 (In3Ga)", "r²SCAN": 4.81, "HSE06": 4.61, "DD-PBE0": 4.3, "HISS": 4.49, "HSE06, relaxed": 4.57}, {"member": "cell 3, site 166 (In2GaZn)", "r²SCAN": 4.7, "HSE06": 4.46, "DD-PBE0": 4.15, "HISS": 4.26, "HSE06, relaxed": 4.42}, {"member": "cell 3, site 84 (In3Ga)", "note": "Its own metals are In4GaZn.", "r²SCAN": 4.52, "HSE06": 4.41, "DD-PBE0": 4.12, "HISS": 4.43, "HSE06, relaxed": 4.37}, {"member": "cell 4, site 133 (In3)", "note": "Its own metals are In4. Its defect led to a lower form of the cell.", "r²SCAN": 4.64, "HSE06": 4.5, "DD-PBE0": 4.2, "HISS": 4.45, "HSE06, relaxed": 4.44}, {"member": "cell 4, site 168 (In2GaZn)", "r²SCAN": 4.19, "HSE06": 3.99, "DD-PBE0": 3.68, "HISS": 3.82, "HSE06, relaxed": 3.96}, {"member": "cell 5, site 103 (In3)", "note": "Its own metals are In4. ", "r²SCAN": 4.23, "HSE06": 4.08, "DD-PBE0": 3.78, "HISS": 4.0, "HSE06, relaxed": 4.03}, {"member": "cell 5, site 151 (In2Ga)", "r²SCAN": 4.59, "HSE06": 4.45, "DD-PBE0": 4.14, "HISS": 4.35, "HSE06, relaxed": 4.41}, {"member": "cell 6, site 170 (In3)", "note": "Its own metals are In4.", "r²SCAN": 4.61, "HSE06": 4.39, "DD-PBE0": 4.08, "HISS": 4.25, "HSE06, relaxed": 4.33}, {"member": "cell 6, site 86 (In3Zn)", "r²SCAN": 4.41, "HSE06": 4.13, "DD-PBE0": 3.81, "HISS": 3.89, "HSE06, relaxed": 4.09}, {"member": "cell 7, site 106 (In3)", "note": "One of its forms is shallow in r²SCAN.", "r²SCAN": 4.98, "HSE06": 4.87, "DD-PBE0": 4.57, "HISS": 4.85, "HSE06, relaxed": 4.84}, {"member": "cell 7, site 169 (In4)", "note": "Its defect led to a lower form of the cell.", "r²SCAN": 4.44, "HSE06": 4.22, "DD-PBE0": 3.91, "HISS": 4.07, "HSE06, relaxed": 4.17}], "agreement": {"margin": 0.05, "all methods": {"on_each_member's_sign": {"agree": 14, "disagree": 0}, "on_each_pair's_order": {"agree": 65, "disagree": 12, "too_close_to_tell": 14}}, "HSE06 against r²SCAN": {"on_each_member's_sign": {"agree": 14, "disagree": 0}, "on_each_pair's_order": {"agree": 72, "disagree": 2, "too_close_to_tell": 17}, "mean_difference": -0.189, "mean_absolute_difference_as_percent_of_the_mean_size": 4.1, "mean_absolute_difference_in_changes_between_members_as_percent_of_their_mean_size": 30.4}, "DD-PBE0 against r²SCAN": {"on_each_member's_sign": {"agree": 14, "disagree": 0}, "on_each_pair's_order": {"agree": 71, "disagree": 3, "too_close_to_tell": 17}, "mean_difference": -0.496, "mean_absolute_difference_as_percent_of_the_mean_size": 10.9, "mean_absolute_difference_in_changes_between_members_as_percent_of_their_mean_size": 33.6}, "HISS against r²SCAN": {"on_each_member's_sign": {"agree": 14, "disagree": 0}, "on_each_pair's_order": {"agree": 65, "disagree": 12, "too_close_to_tell": 14}, "mean_difference": -0.312, "mean_absolute_difference_as_percent_of_the_mean_size": 6.9, "mean_absolute_difference_in_changes_between_members_as_percent_of_their_mean_size": 64.4}, "HSE06, relaxed against r²SCAN": {"on_each_member's_sign": {"agree": 13, "disagree": 0}, "on_each_pair's_order": {"agree": 63, "disagree": 0, "too_close_to_tell": 15}, "mean_difference": -0.241, "mean_absolute_difference_as_percent_of_the_mean_size": 5.3, "mean_absolute_difference_in_changes_between_members_as_percent_of_their_mean_size": 28.8}}}, {"quantity": "the energy of filling the same site's vacancy from ½N₂, from charge 0 to −1, with electrons at the conduction edge, in eV", "methods_and_checks": ["Plane-wave PAW DFT in our DFT code, in periodic amorphous cells of about 72 metal atoms that a learned potential quenched and r²SCAN relaxed. r²SCAN found the structures, and the hybrids are single points there. DD-PBE0 has 1/ε∞ of exact exchange, and HISS is a double range-separated hybrid. Each site is an O that was chosen at random, apart from its cell's others. \"HSE06, relaxed\" is no single point, but has each structure converged again in HSE06. At each charge DFT relaxed starting structures about the site. Where a first round of those gave a form of the wanted sort, with an even number of electrons, a learned potential proposed more. The lowest form of that sort was taken, which needn't be the lowest in the cell. Where hops were searched, it then settled, step by step, into any lower minimum that it reaches with its charge kept, either over less than 0.2 eV or, if that minimum is no hop away, by a way no higher than its lowest hop. The film wasn't annealed about it. At −1 it's the ion N³⁻ at the chosen O's site, or within 2.5 Å of it. At 0 that N has one hole, and at +1 it's bonded to a neighbouring O, wherever the two then lie. A lone N with two holes, or one that is bonded to several O, wasn't searched. A single hole counts as trapped if two atoms have at least 0.45 of its spin in r²SCAN, by Hirshfeld's moments. r²SCAN tends to spread a hole, and to distort the film too little about it. It may find none where a hybrid would, and the hybrids' single points may bind one too weakly. That, or a missed form, would make the correlation energy U too low. A formation energy has the Fermi level at the same method's conduction edge, counts N from ½N₂ and O from ½O₂ at rest, and has Kumagai and Oba's correction for a charge's images. A level (q/q′) is the Fermi level at which those charges' lowest forms tie. Unless they say otherwise, levels are counted from the same method's conduction edge in the perfect cell, with its atoms at rest, so a positive one is in the band. The valence edge is that cell's highest filled level, and a level under it means that the holes would rather be in the band. Two charges' forms may lie at different places, and what is calculated from both then includes the energy of that move. A site that has no such form, as one that traps nothing, has no value. At 30 sites of ten such defects in three compositions, r²SCAN's search was repeated with up to twice the starts and other random shakes. Of their 55 forms, 51 kept their energy within 0.05 eV. The other four differed by 0.3 to 0.5 eV (20 to 35% of r²SCAN's mean gap), two each way, so a search can miss a lower form. In cells four times as large, relaxed again in r²SCAN at the lower cutoff and with no new search, 55 formation energies moved by 0.13 eV, and 39 levels by 0.12 (root mean squares; both about 9% of that gap). Those of charged added O, of two holes and of two trapped electrons moved by up to 0.5. At the same structures, 16 r²SCAN levels differed in VASP by 0.04 eV, and 47 formation energies by 0.08 (root mean squares; 3 and 6% of that gap). From each method's conduction edge, 27 two-electron levels of added O, and of N, F or Cl in an O's place, lay on average 0.60 eV higher in r²SCAN than in the RPA with G₀W₀'s edge, and 0.42 higher in HSE06 (20 and 14% of G₀W₀'s gap). DD-PBE0's and HISS's differed from the RPA's by 2 and 4% of it (root mean squares). No energy or level of this defect in an amorphous film was compared with a measurement, so those and their trends with composition are unchecked. In crystals, the enthalpies of making Zn₃N₂, GaN and InN from their metals' oxides and N₂, with O₂ given off, were compared with measured ones, at 298 K and with r²SCAN's harmonic modes. HSE06's were 8% too low (0.39 eV for each N; a root mean square), which misses our bar of 0.2 eV, DD-PBE0's 8%, r²SCAN's 6% and HISS's 3%. HSE06's changes between metals were off by 22% of the measured changes, within our bar of 50%. In crystalline ZnO, the (0/−1) level's depth under the conduction edge was compared with a measured optical threshold. HSE06's was 45% too shallow (0.95 eV), which misses our bar of 0.3 eV, r²SCAN's 72%, DD-PBE0's 30% and HISS's 27%, though a threshold can overstate a level's depth. There HSE06 puts most of the neutral form's hole on N, as is observed. The level's change between oxides is unchecked. HSE06's gap of amorphous InGaZnO₄ is 21% under measured ones, and DD-PBE0's and HISS's are 8 to 9% over."], "members": [{"member": "cell 1, site 140 (InGa2)", "r²SCAN": 0.49, "HSE06": 0.62, "DD-PBE0": 0.28, "HISS": 0.11}, {"member": "cell 1, site 98 (In4)", "note": "The bare vacancy is shallow in r²SCAN.", "r²SCAN": 0.84, "HSE06": 0.54, "DD-PBE0": 0.17, "HISS": -0.47, "HSE06, relaxed": 0.58}, {"member": "cell 2, site 136 (In4)", "r²SCAN": 1.17, "HSE06": 1.19, "DD-PBE0": 0.84, "HISS": 0.54, "HSE06, relaxed": 1.2}, {"member": "cell 5, site 151 (In2Ga)", "r²SCAN": 0.87, "HSE06": 0.98, "DD-PBE0": 0.64, "HISS": 0.52, "HSE06, relaxed": 0.93}, {"member": "cell 6, site 170 (In3)", "note": "The bare vacancy is shallow in r²SCAN.", "r²SCAN": 1.34, "HSE06": 1.38, "DD-PBE0": 1.03, "HISS": 0.79, "HSE06, relaxed": 1.36}, {"member": "cell 6, site 86 (In3Zn)", "r²SCAN": 0.71, "HSE06": 0.65, "DD-PBE0": 0.3, "HISS": -0.02, "HSE06, relaxed": 0.6}, {"member": "cell 7, site 106 (In3)", "r²SCAN": 1.79, "HSE06": 1.79, "DD-PBE0": 1.46, "HISS": 1.32, "HSE06, relaxed": 1.76}, {"member": "cell 7, site 169 (In4)", "note": "Its defect led to a lower form of the cell.", "r²SCAN": 0.84, "HSE06": 0.87, "DD-PBE0": 0.54, "HISS": 0.29, "HSE06, relaxed": 0.82}], "agreement": {"margin": 0.05, "all methods": {"on_each_member's_sign": {"agree": 6, "disagree": 1, "too_close_to_tell": 1}, "on_each_pair's_order": {"agree": 21, "disagree": 3, "too_close_to_tell": 4}}, "HSE06 against r²SCAN": {"on_each_member's_sign": {"agree": 8, "disagree": 0}, "on_each_pair's_order": {"agree": 22, "disagree": 2, "too_close_to_tell": 4}, "mean_difference": -0.00375, "mean_absolute_difference_as_percent_of_the_mean_size": 8.6, "mean_absolute_difference_in_changes_between_members_as_percent_of_their_mean_size": 30.1}, "DD-PBE0 against r²SCAN": {"on_each_member's_sign": {"agree": 8, "disagree": 0}, "on_each_pair's_order": {"agree": 22, "disagree": 2, "too_close_to_tell": 4}, "mean_difference": -0.349, "mean_absolute_difference_as_percent_of_the_mean_size": 34.7, "mean_absolute_difference_in_changes_between_members_as_percent_of_their_mean_size": 31.9}, "HISS against r²SCAN": {"on_each_member's_sign": {"agree": 6, "disagree": 1, "too_close_to_tell": 1}, "on_each_pair's_order": {"agree": 21, "disagree": 3, "too_close_to_tell": 4}, "mean_difference": -0.621, "mean_absolute_difference_as_percent_of_the_mean_size": 61.7, "mean_absolute_difference_in_changes_between_members_as_percent_of_their_mean_size": 67.4}, "HSE06, relaxed against r²SCAN": {"on_each_member's_sign": {"agree": 7, "disagree": 0}, "on_each_pair's_order": {"agree": 17, "disagree": 0, "too_close_to_tell": 4}, "mean_difference": -0.0443, "mean_absolute_difference_as_percent_of_the_mean_size": 7.0, "mean_absolute_difference_in_changes_between_members_as_percent_of_their_mean_size": 28.2}}}, {"quantity": "the energy of filling the same site's vacancy from ½N₂, from charge +2 to −1, with electrons at the conduction edge, in eV", "methods_and_checks": ["Plane-wave PAW DFT in our DFT code, in periodic amorphous cells of about 72 metal atoms that a learned potential quenched and r²SCAN relaxed. r²SCAN found the structures, and the hybrids are single points there. DD-PBE0 has 1/ε∞ of exact exchange, and HISS is a double range-separated hybrid. Each site is an O that was chosen at random, apart from its cell's others. \"HSE06, relaxed\" is no single point, but has each structure converged again in HSE06. At each charge DFT relaxed starting structures about the site. Where a first round of those gave a form of the wanted sort, with an even number of electrons, a learned potential proposed more. The lowest form of that sort was taken, which needn't be the lowest in the cell. Where hops were searched, it then settled, step by step, into any lower minimum that it reaches with its charge kept, either over less than 0.2 eV or, if that minimum is no hop away, by a way no higher than its lowest hop. The film wasn't annealed about it. At −1 it's the ion N³⁻ at the chosen O's site, or within 2.5 Å of it. At 0 that N has one hole, and at +1 it's bonded to a neighbouring O, wherever the two then lie. A lone N with two holes, or one that is bonded to several O, wasn't searched. A single hole counts as trapped if two atoms have at least 0.45 of its spin in r²SCAN, by Hirshfeld's moments. r²SCAN tends to spread a hole, and to distort the film too little about it. It may find none where a hybrid would, and the hybrids' single points may bind one too weakly. That, or a missed form, would make the correlation energy U too low. A formation energy has the Fermi level at the same method's conduction edge, counts N from ½N₂ and O from ½O₂ at rest, and has Kumagai and Oba's correction for a charge's images. A level (q/q′) is the Fermi level at which those charges' lowest forms tie. Unless they say otherwise, levels are counted from the same method's conduction edge in the perfect cell, with its atoms at rest, so a positive one is in the band. The valence edge is that cell's highest filled level, and a level under it means that the holes would rather be in the band. Two charges' forms may lie at different places, and what is calculated from both then includes the energy of that move. A site that has no such form, as one that traps nothing, has no value. At 30 sites of ten such defects in three compositions, r²SCAN's search was repeated with up to twice the starts and other random shakes. Of their 55 forms, 51 kept their energy within 0.05 eV. The other four differed by 0.3 to 0.5 eV (20 to 35% of r²SCAN's mean gap), two each way, so a search can miss a lower form. In cells four times as large, relaxed again in r²SCAN at the lower cutoff and with no new search, 55 formation energies moved by 0.13 eV, and 39 levels by 0.12 (root mean squares; both about 9% of that gap). Those of charged added O, of two holes and of two trapped electrons moved by up to 0.5. At the same structures, 16 r²SCAN levels differed in VASP by 0.04 eV, and 47 formation energies by 0.08 (root mean squares; 3 and 6% of that gap). From each method's conduction edge, 27 two-electron levels of added O, and of N, F or Cl in an O's place, lay on average 0.60 eV higher in r²SCAN than in the RPA with G₀W₀'s edge, and 0.42 higher in HSE06 (20 and 14% of G₀W₀'s gap). DD-PBE0's and HISS's differed from the RPA's by 2 and 4% of it (root mean squares). No energy or level of this defect in an amorphous film was compared with a measurement, so those and their trends with composition are unchecked. In crystals, the enthalpies of making Zn₃N₂, GaN and InN from their metals' oxides and N₂, with O₂ given off, were compared with measured ones, at 298 K and with r²SCAN's harmonic modes. HSE06's were 8% too low (0.39 eV for each N; a root mean square), which misses our bar of 0.2 eV, DD-PBE0's 8%, r²SCAN's 6% and HISS's 3%. HSE06's changes between metals were off by 22% of the measured changes, within our bar of 50%. In crystalline ZnO, the (0/−1) level's depth under the conduction edge was compared with a measured optical threshold. HSE06's was 45% too shallow (0.95 eV), which misses our bar of 0.3 eV, r²SCAN's 72%, DD-PBE0's 30% and HISS's 27%, though a threshold can overstate a level's depth. There HSE06 puts most of the neutral form's hole on N, as is observed. The level's change between oxides is unchecked. HSE06's gap of amorphous InGaZnO₄ is 21% under measured ones, and DD-PBE0's and HISS's are 8 to 9% over."], "members": [{"member": "cell 1, site 140 (InGa2)", "r²SCAN": 1.57, "HSE06": 1.34, "DD-PBE0": 0.35, "HISS": 0.18}, {"member": "cell 1, site 98 (In4)", "r²SCAN": 2.33, "HSE06": 1.84, "DD-PBE0": 0.85, "HISS": 0.55, "HSE06, relaxed": 1.69}, {"member": "cell 2, site 136 (In4)", "r²SCAN": 3.17, "HSE06": 2.58, "DD-PBE0": 1.58, "HISS": 1.22, "HSE06, relaxed": 2.47}, {"member": "cell 2, site 171 (In3Ga)", "r²SCAN": 2.28, "HSE06": 2.04, "DD-PBE0": 1.06, "HISS": 0.99, "HSE06, relaxed": 1.93}, {"member": "cell 3, site 166 (In2GaZn)", "r²SCAN": 2.82, "HSE06": 2.39, "DD-PBE0": 1.39, "HISS": 1.1, "HSE06, relaxed": 2.27}, {"member": "cell 3, site 84 (In3Ga)", "r²SCAN": 1.7, "HSE06": 1.46, "DD-PBE0": 0.49, "HISS": 0.47, "HSE06, relaxed": 1.36}, {"member": "cell 5, site 151 (In2Ga)", "r²SCAN": 2.15, "HSE06": 1.82, "DD-PBE0": 0.82, "HISS": 0.57, "HSE06, relaxed": 1.69}, {"member": "cell 6, site 170 (In3)", "r²SCAN": 2.24, "HSE06": 1.91, "DD-PBE0": 0.92, "HISS": 0.71, "HSE06, relaxed": 1.72}, {"member": "cell 6, site 86 (In3Zn)", "r²SCAN": 1.4, "HSE06": 1.15, "DD-PBE0": 0.15, "HISS": -0.05, "HSE06, relaxed": 0.94}, {"member": "cell 7, site 106 (In3)", "r²SCAN": 2.64, "HSE06": 2.21, "DD-PBE0": 1.22, "HISS": 0.89, "HSE06, relaxed": 2.08}, {"member": "cell 7, site 169 (In4)", "note": "Its defect led to a lower form of the cell.", "r²SCAN": 0.85, "HSE06": 0.48, "DD-PBE0": -0.52, "HISS": -0.79, "HSE06, relaxed": 0.34}], "agreement": {"margin": 0.05, "all methods": {"on_each_member's_sign": {"agree": 9, "disagree": 1, "too_close_to_tell": 1}, "on_each_pair's_order": {"agree": 49, "disagree": 2, "too_close_to_tell": 4}}, "HSE06 against r²SCAN": {"on_each_member's_sign": {"agree": 11, "disagree": 0}, "on_each_pair's_order": {"agree": 51, "disagree": 1, "too_close_to_tell": 3}, "mean_difference": -0.357, "mean_absolute_difference_as_percent_of_the_mean_size": 17.0, "mean_absolute_difference_in_changes_between_members_as_percent_of_their_mean_size": 17.2}, "DD-PBE0 against r²SCAN": {"on_each_member's_sign": {"agree": 10, "disagree": 1}, "on_each_pair's_order": {"agree": 51, "disagree": 1, "too_close_to_tell": 3}, "mean_difference": -1.35, "mean_absolute_difference_as_percent_of_the_mean_size": 64.1, "mean_absolute_difference_in_changes_between_members_as_percent_of_their_mean_size": 18.1}, "HISS against r²SCAN": {"on_each_member's_sign": {"agree": 9, "disagree": 1, "too_close_to_tell": 1}, "on_each_pair's_order": {"agree": 50, "disagree": 2, "too_close_to_tell": 3}, "mean_difference": -1.57, "mean_absolute_difference_as_percent_of_the_mean_size": 74.8, "mean_absolute_difference_in_changes_between_members_as_percent_of_their_mean_size": 33.3}, "HSE06, relaxed against r²SCAN": {"on_each_member's_sign": {"agree": 10, "disagree": 0}, "on_each_pair's_order": {"agree": 40, "disagree": 0, "too_close_to_tell": 5}, "mean_difference": -0.509, "mean_absolute_difference_as_percent_of_the_mean_size": 23.6, "mean_absolute_difference_in_changes_between_members_as_percent_of_their_mean_size": 16.8}}}]}